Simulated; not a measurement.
{"material": "La in Ta at 650 K", "family": "solutes at the grain boundaries of liners, plugs and other chip metals", "design": {"metal": "Ta", "solute": "La", "kelvin": 650}, "subject": "A solute's segregation to high-angle grain boundaries of a metal", "method": "The DFT code: r²SCAN with PAW at 420 eV and Gaussian smearing of 0.2 eV, extrapolated to none, with spin where the host is Co, and a starting spin on solutes that may keep one. One solute lies in a crystal of 96 to 128 atoms, or at one of three high-angle boundaries in a periodic bicrystal of 80 to 112. The learned potential PET-OMat (or PET-MAD, for Ti, and for O and F in Co, Mo and W) picks up to four sites at each, and DFT relaxes them. The boundaries' widths, the harmonic vibrations and the thermal expansion come from such a potential. White and Coghlan's isotherm combines the sites. Each energy is corrected, from DFT's stress, for the strain that the cell would release if the grain could swell or the boundary widen. The boundary's stiffness is the potential's.", "check_against_measurements": {"summary": "No usable free energy of one solute was found measured in any of these metals, so the checks are on others. On fourteen pairs in Cu, Ni, Al, Pt and Nb, the change between two solutes was 0.28 eV off, against 0.46 for predicting no change, and on ten in Fe it was 0.55 against 0.35, mostly since P and S were 1.1 and 0.7 eV too strong, with nearly every large change in the right direction. The measured values were about 0.6 of ours, so the error grows with the strength. Four pairs in hcp metals were checked, which is too few for a verdict. Ca and Y in Mg (−0.37 and −0.25 eV) were near the −0.32 and −0.27 that we derived from single boundaries' profiles (Mouhib 2024, whose own value from the peak is about −0.16, and Robson 2016). Co and Cr in Zr were too strong by 1.2 and 0.5 eV, against tracer diffusion's −0.07 and 0 (Corvalán Moya 2007), and the cause is unchecked. In an as-grown Ru film, which needn't be at equilibrium, one impurity that segregates in our calculation wasn't enriched at the boundaries (Wang and co-workers). Nothing checks the deepest site or the added volume, and the clean boundaries' energies, which the reports print, failed a check against hot metals, by threefold in W and Mo.", "properties": {"free energy of segregation to the boundaries": {"bar": "unchecked", "least_change_taken_as_resolved": "0.7 eV"}}, "failed": {"a clean boundary's energy": "an error in a change of 0.60 in the logarithm, against a bar of 0.30 and 0.50 for predicting no change"}}, "limits": "Three ordered boundaries stand for a polycrystal's. The sites fill independently, so solutes neither attract nor repel one another, beyond their own images 5 to 10 Å away. Whether the solute would dissolve or precipitate isn't tested. A site is set aside if the boundary rebuilds around it and stays so without the solute. In the small cell one grain can slide about 1 Å towards a solute. Such sites are kept, and their number is rough. A solute with no preference comes out near −0.05 eV, since the sites that are counted can make several monolayers. The boundaries in Ti, hcp Co and Au include twins or other boundaries of low energy, since some that are more general rebuild in the potential. r²SCAN in the DFT code gives hcp Co a fault of −75 mJ/m², against a measured 27 (Korner 1983), and magnetises Pd, which is held nonmagnetic here. The causes are unchecked. A solute with spin starts from one state in each cell, and no lower one is sought. In test cells of non-magnetic metals, of which only Cu's had a grain boundary, other starts lowered none by more than 0.13 eV, except Co in Au (0.7 eV). At the twist boundaries of Ti and hcp Co, the k-mesh lacks some of the cell's symmetry along its long axis, which the DFT code may warn of. The effect wasn't measured.", "values": [{"property": "volume that one dissolved atom adds", "value": 7.796, "unit": "Å³"}, {"property": "free energy of segregation to the boundaries", "value": -1.239, "unit": "eV"}, {"property": "segregation energy at the deepest site that was calculated", "value": -1.485, "unit": "eV"}], "free_energy_of_segregation_eV_by_kelvin": {"400": -1.322, "500": -1.286, "600": -1.254, "700": -1.226, "800": -1.202, "900": -1.18}, "report": "Ta is bcc here, with a = 3.305 Å and a bulk modulus of 202 GPa.\nIn the grain, La (in place of one Ta, 14 neighbours at 2.94–3.35 Å and the next at 4.68) changes the volume by +7.80 Å³, or +43% of one Ta atom's. The learned potential PET-OMat relaxed that cell, and r²SCAN relaxed it further.\nThe energy to move one La from the grain to each site, without vibrations, so that a negative one attracts it. The learned potential PET-OMat picked and first relaxed these sites, and r²SCAN in the DFT code relaxed them further wherever its forces asked for that. A site's number names a place in that clean boundary, and is the same for every solute in this metal. Its count can take in other sites that are nearly alike.\n  Σ11(332) tilt, clean 1.24 J/m² at 0 K:\n    -0.99 eV, counted as 7.8 sites/nm² (in place of one Ta, with the grains slid, 12 neighbours at 2.97–3.41 Å and the next at 3.82)\n  Σ5(310) tilt, clean 1.55 J/m² at 0 K:\n    -1.48 eV, counted as 11.6 sites/nm² (in place of one Ta, 0.2 Å from site 1, with like sites only 2.94 Å apart, 7 neighbours at 2.70–3.20 Å and the next at 3.45)\n    -1.18 eV, counted as 11.6 sites/nm² (in place of one Ta, 0.6 Å from site 2, 3 neighbours at 2.64–2.88 Å and the next at 3.13)\n  Σ5(210) tilt, clean 1.50 J/m² at 0 K:\n    -1.30 eV, counted as 4.1 sites/nm² (in place of one Ta, 0.4 Å from site 3, with like sites only 2.63 Å apart, 12 neighbours at 2.63–3.60 Å and the next at 3.98)\n    -1.29 eV, counted as 4.1 sites/nm² (in place of one Ta, 0.4 Å from site 3, with like sites only 2.63 Å apart, 12 neighbours at 2.63–3.61 Å and the next at 3.98)\n    -0.95 eV, counted as 4.1 sites/nm² (in place of one Ta, 0.2 Å from site 1, 16 neighbours at 3.09–3.82 Å and the next at 4.66)\nTo the three boundaries together, at 650 K and a quarter of a monolayer, the free energy of segregation is -1.24 eV. It would be -1.36 without the vibrations and thermal expansion, which are the learned potential's, on the structures that it relaxed.\nThe isotherm gives every solute a lone atom's energy, even on neighbouring sites. If only every second one could fill where like sites are marked as close, and no site but those listed, the free energy would be -1.11 eV.", "cells": [{"cell": "clean grain", "k_mesh": [4, 4, 4], "energy_eV": -1272872.4726593425, "stress_GPa": [[-0.051, 0.0, -0.0], [0.0, -0.051, 0.0], [-0.0, 0.0, -0.051]], "total_site_moment_bohr_magnetons": 0.0, "start_made_by": "the ideal lattice", "start_angstrom": {"symbols": ["Ta", "Ta", "Ta", "Ta", "Ta", "Ta", "Ta", "Ta", "Ta", "Ta", "Ta", "Ta", "Ta", "Ta", "Ta", "Ta", "Ta", "Ta", "Ta", "Ta", "Ta", "Ta", "Ta", "Ta", "Ta", "Ta", "Ta", "Ta", "Ta", "Ta", "Ta", "Ta", "Ta", "Ta", "Ta", "Ta", "Ta", "Ta", "Ta", "Ta", "Ta", "Ta", "Ta", "Ta", "Ta", "Ta", "Ta", "Ta", "Ta", "Ta", "Ta", "Ta", "Ta", "Ta", "Ta", "Ta", "Ta", "Ta", "Ta", "Ta", "Ta", "Ta", "Ta", "Ta", "Ta", "Ta", "Ta", "Ta", "Ta", "Ta", "Ta", "Ta", "Ta", "Ta", "Ta", "Ta", "Ta", "Ta", "Ta", "Ta", "Ta", "Ta", "Ta", "Ta", "Ta", "Ta", "Ta", "Ta", "Ta", "Ta", "Ta", "Ta", "Ta", "Ta", "Ta", "Ta", "Ta", "Ta", "Ta", "Ta", "Ta", "Ta", "Ta", "Ta", "Ta", "Ta", "Ta", "Ta", "Ta", "Ta", "Ta", "Ta", "Ta", "Ta", "Ta", "Ta", "Ta", "Ta", "Ta", "Ta", "Ta", "Ta", "Ta", "Ta", "Ta", "Ta", "Ta", "Ta"], "cell": [[13.2208, 0.0, 0.0], [0.0, 13.2208, 0.0], [0.0, 0.0, 13.2208]], "positions": [[0.0, 0.0, 0.0], [1.6526, 1.6526, 1.6526], [0.0, 0.0, 3.3052], [1.6526, 1.6526, 4.9578], [0.0, 0.0, 6.6104], [1.6526, 1.6526, 8.263], [0.0, 0.0, 9.9156], [1.6526, 1.6526, 11.5682], [0.0, 3.3052, 0.0], [1.6526, 4.9578, 1.6526], [0.0, 3.3052, 3.3052], [1.6526, 4.9578, 4.9578], [0.0, 3.3052, 6.6104], [1.6526, 4.9578, 8.263], [0.0, 3.3052, 9.9156], [1.6526, 4.9578, 11.5682], [0.0, 6.6104, 0.0], [1.6526, 8.263, 1.6526], [0.0, 6.6104, 3.3052], [1.6526, 8.263, 4.9578], [0.0, 6.6104, 6.6104], [1.6526, 8.263, 8.263], [0.0, 6.6104, 9.9156], [1.6526, 8.263, 11.5682], [0.0, 9.9156, 0.0], [1.6526, 11.5682, 1.6526], [0.0, 9.9156, 3.3052], [1.6526, 11.5682, 4.9578], [0.0, 9.9156, 6.6104], [1.6526, 11.5682, 8.263], [0.0, 9.9156, 9.9156], [1.6526, 11.5682, 11.5682], [3.3052, 0.0, 0.0], [4.9578, 1.6526, 1.6526], [3.3052, 0.0, 3.3052], [4.9578, 1.6526, 4.9578], [3.3052, 0.0, 6.6104], [4.9578, 1.6526, 8.263], [3.3052, 0.0, 9.9156], [4.9578, 1.6526, 11.5682], [3.3052, 3.3052, 0.0], [4.9578, 4.9578, 1.6526], [3.3052, 3.3052, 3.3052], [4.9578, 4.9578, 4.9578], [3.3052, 3.3052, 6.6104], [4.9578, 4.9578, 8.263], [3.3052, 3.3052, 9.9156], [4.9578, 4.9578, 11.5682], [3.3052, 6.6104, 0.0], [4.9578, 8.263, 1.6526], [3.3052, 6.6104, 3.3052], [4.9578, 8.263, 4.9578], [3.3052, 6.6104, 6.6104], [4.9578, 8.263, 8.263], [3.3052, 6.6104, 9.9156], [4.9578, 8.263, 11.5682], [3.3052, 9.9156, 0.0], [4.9578, 11.5682, 1.6526], [3.3052, 9.9156, 3.3052], [4.9578, 11.5682, 4.9578], [3.3052, 9.9156, 6.6104], [4.9578, 11.5682, 8.263], [3.3052, 9.9156, 9.9156], [4.9578, 11.5682, 11.5682], [6.6104, 0.0, 0.0], [8.263, 1.6526, 1.6526], [6.6104, 0.0, 3.3052], [8.263, 1.6526, 4.9578], [6.6104, 0.0, 6.6104], [8.263, 1.6526, 8.263], [6.6104, 0.0, 9.9156], [8.263, 1.6526, 11.5682], [6.6104, 3.3052, 0.0], [8.263, 4.9578, 1.6526], [6.6104, 3.3052, 3.3052], [8.263, 4.9578, 4.9578], [6.6104, 3.3052, 6.6104], [8.263, 4.9578, 8.263], [6.6104, 3.3052, 9.9156], [8.263, 4.9578, 11.5682], [6.6104, 6.6104, 0.0], [8.263, 8.263, 1.6526], [6.6104, 6.6104, 3.3052], [8.263, 8.263, 4.9578], [6.6104, 6.6104, 6.6104], [8.263, 8.263, 8.263], [6.6104, 6.6104, 9.9156], [8.263, 8.263, 11.5682], [6.6104, 9.9156, 0.0], [8.263, 11.5682, 1.6526], [6.6104, 9.9156, 3.3052], [8.263, 11.5682, 4.9578], [6.6104, 9.9156, 6.6104], [8.263, 11.5682, 8.263], [6.6104, 9.9156, 9.9156], [8.263, 11.5682, 11.5682], [9.9156, 0.0, 0.0], [11.5682, 1.6526, 1.6526], [9.9156, 0.0, 3.3052], [11.5682, 1.6526, 4.9578], [9.9156, 0.0, 6.6104], [11.5682, 1.6526, 8.263], [9.9156, 0.0, 9.9156], [11.5682, 1.6526, 11.5682], [9.9156, 3.3052, 0.0], [11.5682, 4.9578, 1.6526], [9.9156, 3.3052, 3.3052], [11.5682, 4.9578, 4.9578], [9.9156, 3.3052, 6.6104], [11.5682, 4.9578, 8.263], [9.9156, 3.3052, 9.9156], [11.5682, 4.9578, 11.5682], [9.9156, 6.6104, 0.0], [11.5682, 8.263, 1.6526], [9.9156, 6.6104, 3.3052], [11.5682, 8.263, 4.9578], [9.9156, 6.6104, 6.6104], [11.5682, 8.263, 8.263], [9.9156, 6.6104, 9.9156], [11.5682, 8.263, 11.5682], [9.9156, 9.9156, 0.0], [11.5682, 11.5682, 1.6526], [9.9156, 9.9156, 3.3052], [11.5682, 11.5682, 4.9578], [9.9156, 9.9156, 6.6104], [11.5682, 11.5682, 8.263], [9.9156, 9.9156, 9.9156], [11.5682, 11.5682, 11.5682]]}, "relaxed_by_dft_angstrom": {"symbols": ["Ta", "Ta", "Ta", "Ta", "Ta", "Ta", "Ta", "Ta", "Ta", "Ta", "Ta", "Ta", "Ta", "Ta", "Ta", "Ta", "Ta", "Ta", "Ta", "Ta", "Ta", "Ta", "Ta", "Ta", "Ta", "Ta", "Ta", "Ta", "Ta", "Ta", "Ta", "Ta", "Ta", "Ta", "Ta", "Ta", "Ta", "Ta", "Ta", "Ta", "Ta", "Ta", "Ta", "Ta", "Ta", "Ta", "Ta", "Ta", "Ta", "Ta", "Ta", "Ta", "Ta", "Ta", "Ta", "Ta", "Ta", "Ta", "Ta", "Ta", "Ta", "Ta", "Ta", "Ta", "Ta", "Ta", "Ta", "Ta", "Ta", "Ta", "Ta", "Ta", "Ta", "Ta", "Ta", "Ta", "Ta", "Ta", "Ta", "Ta", "Ta", "Ta", "Ta", "Ta", "Ta", "Ta", "Ta", "Ta", "Ta", "Ta", "Ta", "Ta", "Ta", "Ta", "Ta", "Ta", "Ta", "Ta", "Ta", "Ta", "Ta", "Ta", "Ta", "Ta", "Ta", "Ta", "Ta", "Ta", "Ta", "Ta", "Ta", "Ta", "Ta", "Ta", "Ta", "Ta", "Ta", "Ta", "Ta", "Ta", "Ta", "Ta", "Ta", "Ta", "Ta", "Ta", "Ta", "Ta"], "cell": [[13.2208, 0.0, 0.0], [0.0, 13.2208, 0.0], [0.0, 0.0, 13.2208]], "positions": [[-0.0, -0.0, -0.0], [1.6526, 1.6526, 1.6526], [-0.0, -0.0, 3.3052], [1.6526, 1.6526, 4.9578], [-0.0, -0.0, 6.6104], [1.6526, 1.6526, 8.263], [-0.0, -0.0, 9.9156], [1.6526, 1.6526, 11.5682], [-0.0, 3.3052, -0.0], [1.6526, 4.9578, 1.6526], [-0.0, 3.3052, 3.3052], [1.6526, 4.9578, 4.9578], [-0.0, 3.3052, 6.6104], [1.6526, 4.9578, 8.263], [-0.0, 3.3052, 9.9156], [1.6526, 4.9578, 11.5682], [-0.0, 6.6104, -0.0], [1.6526, 8.263, 1.6526], [-0.0, 6.6104, 3.3052], [1.6526, 8.263, 4.9578], [-0.0, 6.6104, 6.6104], [1.6526, 8.263, 8.263], [-0.0, 6.6104, 9.9156], [1.6526, 8.263, 11.5682], [-0.0, 9.9156, -0.0], [1.6526, 11.5682, 1.6526], [-0.0, 9.9156, 3.3052], [1.6526, 11.5682, 4.9578], [-0.0, 9.9156, 6.6104], [1.6526, 11.5682, 8.263], [-0.0, 9.9156, 9.9156], [1.6526, 11.5682, 11.5682], [3.3052, -0.0, -0.0], [4.9578, 1.6526, 1.6526], [3.3052, -0.0, 3.3052], [4.9578, 1.6526, 4.9578], [3.3052, -0.0, 6.6104], [4.9578, 1.6526, 8.263], [3.3052, -0.0, 9.9156], [4.9578, 1.6526, 11.5682], [3.3052, 3.3052, -0.0], [4.9578, 4.9578, 1.6526], [3.3052, 3.3052, 3.3052], [4.9578, 4.9578, 4.9578], [3.3052, 3.3052, 6.6104], [4.9578, 4.9578, 8.263], [3.3052, 3.3052, 9.9156], [4.9578, 4.9578, 11.5682], [3.3052, 6.6104, -0.0], [4.9578, 8.263, 1.6526], [3.3052, 6.6104, 3.3052], [4.9578, 8.263, 4.9578], [3.3052, 6.6104, 6.6104], [4.9578, 8.263, 8.263], [3.3052, 6.6104, 9.9156], [4.9578, 8.263, 11.5682], [3.3052, 9.9156, -0.0], [4.9578, 11.5682, 1.6526], [3.3052, 9.9156, 3.3052], [4.9578, 11.5682, 4.9578], [3.3052, 9.9156, 6.6104], [4.9578, 11.5682, 8.263], [3.3052, 9.9156, 9.9156], [4.9578, 11.5682, 11.5682], [6.6104, -0.0, -0.0], [8.263, 1.6526, 1.6526], [6.6104, -0.0, 3.3052], [8.263, 1.6526, 4.9578], [6.6104, -0.0, 6.6104], [8.263, 1.6526, 8.263], [6.6104, -0.0, 9.9156], [8.263, 1.6526, 11.5682], [6.6104, 3.3052, -0.0], [8.263, 4.9578, 1.6526], [6.6104, 3.3052, 3.3052], [8.263, 4.9578, 4.9578], [6.6104, 3.3052, 6.6104], [8.263, 4.9578, 8.263], [6.6104, 3.3052, 9.9156], [8.263, 4.9578, 11.5682], [6.6104, 6.6104, -0.0], [8.263, 8.263, 1.6526], [6.6104, 6.6104, 3.3052], [8.263, 8.263, 4.9578], [6.6104, 6.6104, 6.6104], [8.263, 8.263, 8.263], [6.6104, 6.6104, 9.9156], [8.263, 8.263, 11.5682], [6.6104, 9.9156, -0.0], [8.263, 11.5682, 1.6526], [6.6104, 9.9156, 3.3052], [8.263, 11.5682, 4.9578], [6.6104, 9.9156, 6.6104], [8.263, 11.5682, 8.263], [6.6104, 9.9156, 9.9156], [8.263, 11.5682, 11.5682], [9.9156, -0.0, -0.0], [11.5682, 1.6526, 1.6526], [9.9156, -0.0, 3.3052], [11.5682, 1.6526, 4.9578], [9.9156, -0.0, 6.6104], [11.5682, 1.6526, 8.263], [9.9156, -0.0, 9.9156], [11.5682, 1.6526, 11.5682], [9.9156, 3.3052, -0.0], [11.5682, 4.9578, 1.6526], [9.9156, 3.3052, 3.3052], [11.5682, 4.9578, 4.9578], [9.9156, 3.3052, 6.6104], [11.5682, 4.9578, 8.263], [9.9156, 3.3052, 9.9156], [11.5682, 4.9578, 11.5682], [9.9156, 6.6104, -0.0], [11.5682, 8.263, 1.6526], [9.9156, 6.6104, 3.3052], [11.5682, 8.263, 4.9578], [9.9156, 6.6104, 6.6104], [11.5682, 8.263, 8.263], [9.9156, 6.6104, 9.9156], [11.5682, 8.263, 11.5682], [9.9156, 9.9156, -0.0], [11.5682, 11.5682, 1.6526], [9.9156, 9.9156, 3.3052], [11.5682, 11.5682, 4.9578], [9.9156, 9.9156, 6.6104], [11.5682, 11.5682, 8.263], [9.9156, 9.9156, 9.9156], [11.5682, 11.5682, 11.5682]]}}, {"cell": "grain with one La", "site": "in place of one Ta, 14 neighbours at 2.94–3.35 Å and the next at 4.68", "energy_from_the_grain_eV": 0.0, "k_mesh": [4, 4, 4], "energy_eV": -1269190.467736852, "stress_GPa": [[-0.7335, 0.0, -0.0], [0.0, -0.7335, -0.0], [-0.0, -0.0, -0.7335]], "total_site_moment_bohr_magnetons": 0.0, "start_made_by": "relaxation in the learned potential PET-OMat", "start_angstrom": {"symbols": ["La", "Ta", "Ta", "Ta", "Ta", "Ta", "Ta", "Ta", "Ta", "Ta", "Ta", "Ta", "Ta", "Ta", "Ta", "Ta", "Ta", "Ta", "Ta", "Ta", "Ta", "Ta", "Ta", "Ta", "Ta", "Ta", "Ta", "Ta", "Ta", "Ta", "Ta", "Ta", "Ta", "Ta", "Ta", "Ta", "Ta", "Ta", "Ta", "Ta", "Ta", "Ta", "Ta", "Ta", "Ta", "Ta", "Ta", "Ta", "Ta", "Ta", "Ta", "Ta", "Ta", "Ta", "Ta", "Ta", "Ta", "Ta", "Ta", "Ta", "Ta", "Ta", "Ta", "Ta", "Ta", "Ta", "Ta", "Ta", "Ta", "Ta", "Ta", "Ta", "Ta", "Ta", "Ta", "Ta", "Ta", "Ta", "Ta", "Ta", "Ta", "Ta", "Ta", "Ta", "Ta", "Ta", "Ta", "Ta", "Ta", "Ta", "Ta", "Ta", "Ta", "Ta", "Ta", "Ta", "Ta", "Ta", "Ta", "Ta", "Ta", "Ta", "Ta", "Ta", "Ta", "Ta", "Ta", "Ta", "Ta", "Ta", "Ta", "Ta", "Ta", "Ta", "Ta", "Ta", "Ta", "Ta", "Ta", "Ta", "Ta", "Ta", "Ta", "Ta", "Ta", "Ta", "Ta", "Ta"], "cell": [[13.2208, 0.0, 0.0], [0.0, 13.2208, 0.0], [0.0, 0.0, 13.2208]], "positions": [[0.000457, 0.001355, 0.004553], [1.713134, 1.714032, 1.717229], [0.000457, 0.001355, 3.34553], [1.655257, 1.656155, 4.970624], [0.000457, 0.001355, 6.614953], [1.655257, 1.656155, 8.259281], [0.000457, 0.001355, 9.884376], [1.713134, 1.714032, 11.512676], [0.000457, 3.342332, 0.004553], [1.655257, 4.967427, 1.659352], [0.000457, 3.315052, 3.318249], [1.649204, 4.962237, 4.965434], [0.000457, 3.310993, 6.614953], [1.649204, 4.962237, 8.264472], [0.000457, 3.315052, 9.911656], [1.655257, 4.967427, 11.570553], [0.000457, 6.611755, 0.004553], [1.655257, 8.256084, 1.659352], [0.000457, 6.611755, 3.314191], [1.649204, 8.261274, 4.965434], [0.000457, 6.611755, 6.614953], [1.649204, 8.261274, 8.264472], [0.000457, 6.611755, 9.915715], [1.655257, 8.256084, 11.570553], [0.000457, 9.881178, 0.004553], [1.713134, 11.509479, 1.717229], [0.000457, 9.908459, 3.318249], [1.655257, 11.567356, 4.970624], [0.000457, 9.912517, 6.614953], [1.655257, 11.567356, 8.259281], [0.000457, 9.908459, 9.911656], [1.713134, 11.509479, 11.512676], [3.341434, 0.001355, 0.004553], [4.966529, 1.656155, 1.659352], [3.314154, 0.001355, 3.318249], [4.961338, 1.650103, 4.965434], [3.310095, 0.001355, 6.614953], [4.961338, 1.650103, 8.264472], [3.314154, 0.001355, 9.911656], [4.966529, 1.656155, 11.570553], [3.314154, 3.315052, 0.004553], [4.961338, 4.962237, 1.6533], [3.319312, 3.32021, 3.323408], [4.958843, 4.959741, 4.962938], [3.306765, 3.307663, 6.614953], [4.958843, 4.959741, 8.266967], [3.319312, 3.32021, 9.906498], [4.961338, 4.962237, 11.576606], [3.310095, 6.611755, 0.004553], [4.961338, 8.261274, 1.6533], [3.306765, 6.611755, 3.31086], [4.958843, 8.26377, 4.962938], [3.305228, 6.611755, 6.614953], [4.958843, 8.26377, 8.266967], [3.306765, 6.611755, 9.919045], [4.961338, 8.261274, 11.576606], [3.314154, 9.908459, 0.004553], [4.966529, 11.567356, 1.659352], [3.319312, 9.9033, 3.323408], [4.961338, 11.573408, 4.965434], [3.306765, 9.915848, 6.614953], [4.961338, 11.573408, 8.264472], [3.319312, 9.9033, 9.906498], [4.966529, 11.567356, 11.570553], [6.610857, 0.001355, 0.004553], [8.255186, 1.656155, 1.659352], [6.610857, 0.001355, 3.314191], [8.260376, 1.650103, 4.965434], [6.610857, 0.001355, 6.614953], [8.260376, 1.650103, 8.264472], [6.610857, 0.001355, 9.915715], [8.255186, 1.656155, 11.570553], [6.610857, 3.310993, 0.004553], [8.260376, 4.962237, 1.6533], [6.610857, 3.307663, 3.31086], [8.262872, 4.959741, 4.962938], [6.610857, 3.306126, 6.614953], [8.262872, 4.959741, 8.266967], [6.610857, 3.307663, 9.919045], [8.260376, 4.962237, 11.576606], [6.610857, 6.611755, 0.004553], [8.260376, 8.261274, 1.6533], [6.610857, 6.611755, 3.309323], [8.262872, 8.26377, 4.962938], [6.610857, 6.611755, 6.614953], [8.262872, 8.26377, 8.266967], [6.610857, 6.611755, 9.920582], [8.260376, 8.261274, 11.576606], [6.610857, 9.912517, 0.004553], [8.255186, 11.567356, 1.659352], [6.610857, 9.915848, 3.31086], [8.260376, 11.573408, 4.965434], [6.610857, 9.917385, 6.614953], [8.260376, 11.573408, 8.264472], [6.610857, 9.915848, 9.919045], [8.255186, 11.567356, 11.570553], [9.88028, 0.001355, 0.004553], [11.508581, 1.714032, 1.717229], [9.907561, 0.001355, 3.318249], [11.566458, 1.656155, 4.970624], [9.911619, 0.001355, 6.614953], [11.566458, 1.656155, 8.259281], [9.907561, 0.001355, 9.911656], [11.508581, 1.714032, 11.512676], [9.907561, 3.315052, 0.004553], [11.566458, 4.967427, 1.659352], [9.902402, 3.32021, 3.323408], [11.57251, 4.962237, 4.965434], [9.91495, 3.307663, 6.614953], [11.57251, 4.962237, 8.264472], [9.902402, 3.32021, 9.906498], [11.566458, 4.967427, 11.570553], [9.911619, 6.611755, 0.004553], [11.566458, 8.256084, 1.659352], [9.91495, 6.611755, 3.31086], [11.57251, 8.261274, 4.965434], [9.916487, 6.611755, 6.614953], [11.57251, 8.261274, 8.264472], [9.91495, 6.611755, 9.919045], [11.566458, 8.256084, 11.570553], [9.907561, 9.908459, 0.004553], [11.508581, 11.509479, 1.717229], [9.902402, 9.9033, 3.323408], [11.566458, 11.567356, 4.970624], [9.91495, 9.915848, 6.614953], [11.566458, 11.567356, 8.259281], [9.902402, 9.9033, 9.906498], [11.508581, 11.509479, 11.512676]]}, "relaxed_by_dft_angstrom": {"symbols": ["La", "Ta", "Ta", "Ta", "Ta", "Ta", "Ta", "Ta", "Ta", "Ta", "Ta", "Ta", "Ta", "Ta", "Ta", "Ta", "Ta", "Ta", "Ta", "Ta", "Ta", "Ta", "Ta", "Ta", "Ta", "Ta", "Ta", "Ta", "Ta", "Ta", "Ta", "Ta", "Ta", "Ta", "Ta", "Ta", "Ta", "Ta", "Ta", "Ta", "Ta", "Ta", "Ta", "Ta", "Ta", "Ta", "Ta", "Ta", "Ta", "Ta", "Ta", "Ta", "Ta", "Ta", "Ta", "Ta", "Ta", "Ta", "Ta", "Ta", "Ta", "Ta", "Ta", "Ta", "Ta", "Ta", "Ta", "Ta", "Ta", "Ta", "Ta", "Ta", "Ta", "Ta", "Ta", "Ta", "Ta", "Ta", "Ta", "Ta", "Ta", "Ta", "Ta", "Ta", "Ta", "Ta", "Ta", "Ta", "Ta", "Ta", "Ta", "Ta", "Ta", "Ta", "Ta", "Ta", "Ta", "Ta", "Ta", "Ta", "Ta", "Ta", "Ta", "Ta", "Ta", "Ta", "Ta", "Ta", "Ta", "Ta", "Ta", "Ta", "Ta", "Ta", "Ta", "Ta", "Ta", "Ta", "Ta", "Ta", "Ta", "Ta", "Ta", "Ta", "Ta", "Ta", "Ta", "Ta"], "cell": [[13.2208, 0.0, 0.0], [0.0, 13.2208, 0.0], [0.0, 0.0, 13.2208]], "positions": [[0.000457, 0.001355, 0.004553], [1.700366, 1.701264, 1.704461], [0.000457, 0.001355, 3.355677], [1.658122, 1.65902, 4.97526], [0.000457, 0.001355, 6.614953], [1.658122, 1.65902, 8.254645], [0.000457, 0.001355, 9.874228], [1.700366, 1.701264, 11.525444], [0.000457, 3.35248, 0.004553], [1.658122, 4.972063, 1.662218], [0.000457, 3.308107, 3.311305], [1.649345, 4.961277, 4.964475], [0.000457, 3.309124, 6.614953], [1.649345, 4.961277, 8.265431], [0.000457, 3.308107, 9.918601], [1.658122, 4.972063, 11.567688], [0.000457, 6.611755, 0.004553], [1.658122, 8.251448, 1.662218], [0.000457, 6.611755, 3.312321], [1.649345, 8.262233, 4.964475], [0.000457, 6.611755, 6.614953], [1.649345, 8.262233, 8.265431], [0.000457, 6.611755, 9.917584], [1.658122, 8.251448, 11.567688], [0.000457, 9.871031, 0.004553], [1.700366, 11.522247, 1.704461], [0.000457, 9.915403, 3.311305], [1.658122, 11.564491, 4.97526], [0.000457, 9.914387, 6.614953], [1.658122, 11.564491, 8.254645], [0.000457, 9.915403, 9.918601], [1.700366, 11.522247, 11.525444], [3.351582, 0.001355, 0.004553], [4.971165, 1.65902, 1.662218], [3.307209, 0.001355, 3.311305], [4.960379, 1.650243, 4.964475], [3.308226, 0.001355, 6.614953], [4.960379, 1.650243, 8.265431], [3.307209, 0.001355, 9.918601], [4.971165, 1.65902, 11.567688], [3.307209, 3.308107, 0.004553], [4.960379, 4.961277, 1.65344], [3.31884, 3.319739, 3.322936], [4.957098, 4.957996, 4.961193], [3.306187, 3.307085, 6.614953], [4.957098, 4.957996, 8.268712], [3.31884, 3.319739, 9.90697], [4.960379, 4.961277, 11.576465], [3.308226, 6.611755, 0.004553], [4.960379, 8.262233, 1.65344], [3.306187, 6.611755, 3.310282], [4.957098, 8.265515, 4.961193], [3.310512, 6.611755, 6.614953], [4.957098, 8.265515, 8.268712], [3.306187, 6.611755, 9.919623], [4.960379, 8.262233, 11.576465], [3.307209, 9.915403, 0.004553], [4.971165, 11.564491, 1.662218], [3.31884, 9.903772, 3.322936], [4.960379, 11.573268, 4.964475], [3.306187, 9.916426, 6.614953], [4.960379, 11.573268, 8.265431], [3.31884, 9.903772, 9.90697], [4.971165, 11.564491, 11.567688], [6.610857, 0.001355, 0.004553], [8.25055, 1.65902, 1.662218], [6.610857, 0.001355, 3.312321], [8.261335, 1.650243, 4.964475], [6.610857, 0.001355, 6.614953], [8.261335, 1.650243, 8.265431], [6.610857, 0.001355, 9.917584], [8.25055, 1.65902, 11.567688], [6.610857, 3.309124, 0.004553], [8.261335, 4.961277, 1.65344], [6.610857, 3.307085, 3.310282], [8.264617, 4.957996, 4.961193], [6.610857, 3.31141, 6.614953], [8.264617, 4.957996, 8.268712], [6.610857, 3.307085, 9.919623], [8.261335, 4.961277, 11.576465], [6.610857, 6.611755, 0.004553], [8.261335, 8.262233, 1.65344], [6.610857, 6.611755, 3.314608], [8.264617, 8.265515, 4.961193], [6.610857, 6.611755, 6.614953], [8.264617, 8.265515, 8.268712], [6.610857, 6.611755, 9.915298], [8.261335, 8.262233, 11.576465], [6.610857, 9.914387, 0.004553], [8.25055, 11.564491, 1.662218], [6.610857, 9.916426, 3.310282], [8.261335, 11.573268, 4.964475], [6.610857, 9.9121, 6.614953], [8.261335, 11.573268, 8.265431], [6.610857, 9.916426, 9.919623], [8.25055, 11.564491, 11.567688], [9.870133, 0.001355, 0.004553], [11.521349, 1.701264, 1.704461], [9.914505, 0.001355, 3.311305], [11.563592, 1.65902, 4.97526], [9.913489, 0.001355, 6.614953], [11.563592, 1.65902, 8.254645], [9.914505, 0.001355, 9.918601], [11.521349, 1.701264, 11.525444], [9.914505, 3.308107, 0.004553], [11.563592, 4.972063, 1.662218], [9.902874, 3.319739, 3.322936], [11.57237, 4.961277, 4.964475], [9.915528, 3.307085, 6.614953], [11.57237, 4.961277, 8.265431], [9.902874, 3.319739, 9.90697], [11.563592, 4.972063, 11.567688], [9.913489, 6.611755, 0.004553], [11.563592, 8.251448, 1.662218], [9.915528, 6.611755, 3.310282], [11.57237, 8.262233, 4.964475], [9.911202, 6.611755, 6.614953], [11.57237, 8.262233, 8.265431], [9.915528, 6.611755, 9.919623], [11.563592, 8.251448, 11.567688], [9.914505, 9.915403, 0.004553], [11.521349, 11.522247, 1.704461], [9.902874, 9.903772, 3.322936], [11.563592, 11.564491, 4.97526], [9.915528, 9.916426, 6.614953], [11.563592, 11.564491, 8.254645], [9.902874, 9.903772, 9.90697], [11.521349, 11.522247, 11.525444]]}}, {"cell": "clean Σ11(332) tilt boundary", "k_mesh": [4, 6, 1], "energy_eV": -795537.3763485311, "stress_GPa": [[-1.1712, 0.0, -0.0], [0.0, -0.2354, -0.0], [-0.0, -0.0, 0.5971]], "total_site_moment_bohr_magnetons": 0.0, "start_made_by": "relaxation in the learned potential PET-OMat", "start_angstrom": {"symbols": ["Ta", "Ta", "Ta", "Ta", "Ta", "Ta", "Ta", "Ta", "Ta", "Ta", "Ta", "Ta", "Ta", "Ta", "Ta", "Ta", "Ta", "Ta", "Ta", "Ta", "Ta", "Ta", "Ta", "Ta", "Ta", "Ta", "Ta", "Ta", "Ta", "Ta", "Ta", "Ta", "Ta", "Ta", "Ta", "Ta", "Ta", "Ta", "Ta", "Ta", "Ta", "Ta", "Ta", "Ta", "Ta", "Ta", "Ta", "Ta", "Ta", "Ta", "Ta", "Ta", "Ta", "Ta", "Ta", "Ta", "Ta", "Ta", "Ta", "Ta", "Ta", "Ta", "Ta", "Ta", "Ta", "Ta", "Ta", "Ta", "Ta", "Ta", "Ta", "Ta", "Ta", "Ta", "Ta", "Ta", "Ta", "Ta", "Ta", "Ta"], "cell": [[9.348517, -0.0, 0.0], [0.0, 5.481054, 0.0], [0.0, 0.0, 28.438871]], "positions": [[5.85317, 3.288017, 21.998238], [8.190299, 1.697845, 22.157247], [5.85317, 0.303761, 23.309575], [8.190299, 4.204985, 23.75922], [5.85317, 2.772866, 24.645534], [8.190299, 1.244891, 25.220324], [5.85317, 5.255271, 26.006333], [8.190299, 3.755041, 26.669525], [5.85317, 2.259734, 27.398179], [8.190299, 0.774273, 28.089296], [1.178911, 4.753083, 0.368578], [3.51604, 3.267622, 1.059695], [1.178911, 1.772315, 1.788349], [3.51604, 0.272085, 2.45154], [1.178911, 4.282465, 3.23755], [3.51604, 2.75449, 3.81234], [1.178911, 1.322371, 4.698653], [3.51604, 5.223596, 5.148298], [1.178911, 3.829511, 6.300626], [3.51604, 2.239339, 6.459635], [5.85317, 0.54749, 20.679071], [3.51604, 4.438372, 20.520062], [5.85317, 3.044288, 19.367734], [3.51604, 1.464458, 18.918089], [5.85317, 0.032339, 18.031776], [3.51604, 3.985418, 17.456985], [5.85317, 2.514744, 16.670976], [3.51604, 1.014514, 16.007784], [5.85317, 5.000261, 15.27913], [3.51604, 3.5148, 14.588013], [5.85317, 2.012556, 13.86986], [3.51604, 0.527095, 13.178743], [5.85317, 4.512842, 12.450089], [3.51604, 3.012612, 11.786898], [5.85317, 1.541938, 11.000888], [3.51604, 5.495017, 10.426098], [5.85317, 4.062898, 9.539785], [3.51604, 2.483068, 9.09014], [5.85317, 1.088984, 7.937812], [3.51604, 4.979866, 7.778803], [1.178911, 3.288017, 21.998238], [3.51604, 1.697845, 22.157247], [1.178911, 0.303761, 23.309575], [3.51604, 4.204985, 23.75922], [1.178911, 2.772866, 24.645534], [3.51604, 1.244891, 25.220324], [1.178911, 5.255271, 26.006333], [3.51604, 3.755041, 26.669525], [1.178911, 2.259734, 27.398179], [3.51604, 0.774273, 28.089296], [5.85317, 4.753083, 0.368578], [8.190299, 3.267622, 1.059695], [5.85317, 1.772315, 1.788349], [8.190299, 0.272085, 2.45154], [5.85317, 4.282465, 3.23755], [8.190299, 2.75449, 3.81234], [5.85317, 1.322371, 4.698653], [8.190299, 5.223596, 5.148298], [5.85317, 3.829511, 6.300626], [8.190299, 2.239339, 6.459635], [1.178911, 0.54749, 20.679071], [8.190299, 4.438372, 20.520062], [1.178911, 3.044288, 19.367734], [8.190299, 1.464458, 18.918089], [1.178911, 0.032339, 18.031776], [8.190299, 3.985418, 17.456985], [1.178911, 2.514744, 16.670976], [8.190299, 1.014514, 16.007784], [1.178911, 5.000261, 15.27913], [8.190299, 3.5148, 14.588013], [1.178911, 2.012556, 13.86986], [8.190299, 0.527095, 13.178743], [1.178911, 4.512842, 12.450089], [8.190299, 3.012612, 11.786898], [1.178911, 1.541938, 11.000888], [8.190299, 5.495017, 10.426098], [1.178911, 4.062898, 9.539785], [8.190299, 2.483068, 9.09014], [1.178911, 1.088984, 7.937812], [8.190299, 4.979866, 7.778803]]}, "relaxed_by_dft_angstrom": {"symbols": ["Ta", "Ta", "Ta", "Ta", "Ta", "Ta", "Ta", "Ta", "Ta", "Ta", "Ta", "Ta", "Ta", "Ta", "Ta", "Ta", "Ta", "Ta", "Ta", "Ta", "Ta", "Ta", "Ta", "Ta", "Ta", "Ta", "Ta", "Ta", "Ta", "Ta", "Ta", "Ta", "Ta", "Ta", "Ta", "Ta", "Ta", "Ta", "Ta", "Ta", "Ta", "Ta", "Ta", "Ta", "Ta", "Ta", "Ta", "Ta", "Ta", "Ta", "Ta", "Ta", "Ta", "Ta", "Ta", "Ta", "Ta", "Ta", "Ta", "Ta", "Ta", "Ta", "Ta", "Ta", "Ta", "Ta", "Ta", "Ta", "Ta", "Ta", "Ta", "Ta", "Ta", "Ta", "Ta", "Ta", "Ta", "Ta", "Ta", "Ta"], "cell": [[9.348517, 0.0, 0.0], [0.0, 5.481054, 0.0], [0.0, 0.0, 28.438871]], "positions": [[5.85317, 3.276907, 22.007312], [8.190299, 1.690925, 22.125969], [5.85317, 0.286751, 23.280063], [8.190299, 4.209502, 23.778379], [5.85317, 2.76092, 24.634595], [8.190299, 1.24872, 25.24678], [5.85317, 5.25203, 25.992654], [8.190299, 3.761861, 26.69059], [5.85317, 2.259478, 27.392755], [8.190299, 0.776285, 28.102519], [1.178911, 4.751072, 0.355355], [3.51604, 3.267878, 1.065118], [1.178911, 1.765496, 1.767283], [3.51604, 0.275326, 2.46522], [1.178911, 4.278636, 3.211094], [3.51604, 2.766436, 3.823278], [1.178911, 1.317854, 4.679494], [3.51604, 5.240605, 5.17781], [1.178911, 3.836431, 6.331905], [3.51604, 2.250449, 6.450561], [5.85317, 0.53638, 20.669997], [3.51604, 4.431452, 20.55134], [5.85317, 3.027278, 19.397246], [3.51604, 1.468975, 18.89893], [5.85317, 0.020393, 18.042714], [3.51604, 3.989247, 17.430529], [5.85317, 2.511503, 16.684655], [3.51604, 1.021334, 15.986719], [5.85317, 5.000005, 15.284554], [3.51604, 3.516812, 14.57479], [5.85317, 2.010545, 13.883083], [3.51604, 0.527351, 13.17332], [5.85317, 4.506023, 12.471155], [3.51604, 3.015853, 11.773218], [5.85317, 1.538109, 11.027344], [3.51604, 5.506963, 10.41516], [5.85317, 4.058381, 9.558944], [3.51604, 2.500078, 9.060628], [5.85317, 1.095904, 7.906533], [3.51604, 4.990976, 7.787877], [1.178911, 3.276907, 22.007312], [3.51604, 1.690925, 22.125969], [1.178911, 0.286751, 23.280063], [3.51604, 4.209502, 23.778379], [1.178911, 2.76092, 24.634595], [3.51604, 1.24872, 25.24678], [1.178911, 5.25203, 25.992654], [3.51604, 3.761861, 26.69059], [1.178911, 2.259478, 27.392755], [3.51604, 0.776285, 28.102519], [5.85317, 4.751072, 0.355355], [8.190299, 3.267878, 1.065118], [5.85317, 1.765496, 1.767283], [8.190299, 0.275326, 2.46522], [5.85317, 4.278636, 3.211094], [8.190299, 2.766436, 3.823278], [5.85317, 1.317854, 4.679494], [8.190299, 5.240605, 5.17781], [5.85317, 3.836431, 6.331905], [8.190299, 2.250449, 6.450561], [1.178911, 0.53638, 20.669997], [8.190299, 4.431452, 20.55134], [1.178911, 3.027278, 19.397246], [8.190299, 1.468975, 18.89893], [1.178911, 0.020393, 18.042714], [8.190299, 3.989247, 17.430529], [1.178911, 2.511503, 16.684655], [8.190299, 1.021334, 15.986719], [1.178911, 5.000005, 15.284554], [8.190299, 3.516812, 14.57479], [1.178911, 2.010545, 13.883083], [8.190299, 0.527351, 13.17332], [1.178911, 4.506023, 12.471155], [8.190299, 3.015853, 11.773218], [1.178911, 1.538109, 11.027344], [8.190299, 5.506963, 10.41516], [1.178911, 4.058381, 9.558944], [8.190299, 2.500078, 9.060628], [1.178911, 1.095904, 7.906533], [8.190299, 4.990976, 7.787877]]}}, {"cell": "Σ11(332) tilt boundary with one La", "site": "in place of one Ta, with the grains slid, 12 neighbours at 2.97–3.41 Å and the next at 3.82", "energy_from_the_grain_eV": -0.993, "k_mesh": [4, 6, 1], "energy_eV": -791856.2733717088, "stress_GPa": [[-2.3072, -0.0, -0.0], [-0.0, -1.5892, 0.3226], [-0.0, 0.3226, -1.8488]], "total_site_moment_bohr_magnetons": 0.0, "start_made_by": "relaxation in the learned potential PET-OMat", "start_angstrom": {"symbols": ["Ta", "Ta", "Ta", "Ta", "Ta", "Ta", "Ta", "Ta", "Ta", "Ta", "Ta", "Ta", "Ta", "Ta", "Ta", "Ta", "Ta", "Ta", "Ta", "Ta", "Ta", "Ta", "Ta", "Ta", "Ta", "Ta", "Ta", "Ta", "Ta", "Ta", "Ta", "Ta", "Ta", "Ta", "Ta", "Ta", "Ta", "Ta", "Ta", "Ta", "Ta", "Ta", "Ta", "Ta", "Ta", "Ta", "Ta", "Ta", "Ta", "Ta", "Ta", "Ta", "Ta", "Ta", "Ta", "Ta", "Ta", "Ta", "Ta", "Ta", "Ta", "Ta", "Ta", "Ta", "Ta", "Ta", "Ta", "Ta", "Ta", "Ta", "Ta", "Ta", "Ta", "Ta", "La", "Ta", "Ta", "Ta", "Ta", "Ta"], "cell": [[9.348517, 0.0, 0.0], [0.0, 5.481054, 0.0], [0.0, 0.0, 28.438871]], "positions": [[5.85687, 2.975563, 22.273328], [8.193028, 1.409071, 21.752229], [5.85687, 0.493226, 23.5337], [8.193898, 4.403905, 23.351188], [5.85687, 3.319028, 24.867651], [8.194044, 1.747533, 24.974519], [5.85687, 5.862619, 26.159549], [8.193789, 4.289135, 26.587575], [5.85687, 2.85772, 27.489788], [8.192909, 1.325444, 28.047388], [1.182612, 5.340658, 0.384748], [3.521338, 3.841228, 1.041548], [1.182612, 2.345868, 1.750346], [3.522989, 0.868393, 2.466371], [1.182612, 4.843631, 3.133122], [3.530231, 3.379277, 3.865958], [1.182612, 1.861385, 4.531602], [3.532604, 5.881126, 5.280574], [1.182612, 4.379381, 5.992146], [3.521834, 2.886118, 6.608936], [5.85687, -0.041507, 20.918509], [3.52122, 3.921713, 20.371248], [5.85687, 2.43271, 19.601447], [3.52272, 0.952132, 18.888329], [5.85687, -0.561225, 18.193668], [3.52937, 3.444625, 17.474888], [5.85687, 1.935574, 16.791886], [3.533161, 0.453218, 16.081807], [5.85687, 4.433251, 15.377763], [3.522542, 2.930063, 14.722366], [5.85687, 1.446074, 13.906741], [3.530746, -0.110359, 13.357227], [5.85687, 3.963842, 12.422858], [3.642832, 2.333499, 12.064563], [5.85687, 0.888953, 10.692775], [3.477622, 4.751931, 10.666609], [5.85687, 3.924403, 8.987012], [3.633576, 2.317796, 9.246528], [5.85687, 1.412233, 7.43239], [3.534457, 5.339925, 7.998152], [1.182612, 2.973757, 22.273315], [3.520713, 1.409071, 21.752229], [1.182612, 0.492255, 23.533618], [3.519843, 4.403905, 23.351188], [1.182612, 3.318378, 24.867221], [3.519697, 1.747533, 24.974519], [1.182612, 5.861399, 26.159259], [3.519952, 4.289135, 26.587575], [1.182612, 2.855769, 27.489258], [3.520832, 1.325444, 28.047388], [5.85687, 5.342762, 0.385568], [8.192403, 3.841228, 1.041548], [5.85687, 2.348284, 1.753322], [8.190752, 0.868393, 2.466371], [5.85687, 4.849519, 3.143932], [8.18351, 3.379277, 3.865958], [5.85687, 1.867796, 4.55926], [8.181137, 5.881126, 5.280574], [5.85687, 4.386265, 6.018637], [8.191907, 2.886118, 6.608936], [1.182612, -0.043652, 20.919066], [8.19252, 3.921713, 20.371248], [1.182612, 2.430687, 19.603684], [8.191021, 0.952132, 18.888329], [1.182612, -0.566679, 18.203313], [8.184371, 3.444625, 17.474888], [1.182612, 1.928871, 16.817918], [8.18058, 0.453218, 16.081807], [1.182612, 4.428307, 15.399553], [8.191198, 2.930063, 14.722366], [1.182612, 1.445869, 14.019748], [8.182995, -0.110359, 13.357227], [1.182612, 3.945158, 12.612844], [8.070909, 2.333499, 12.064563], [1.182612, 1.207465, 10.711237], [8.236119, 4.751931, 10.666609], [1.182612, 3.915364, 8.780343], [8.080165, 2.317796, 9.246528], [1.182612, 1.405826, 7.318668], [8.179284, 5.339925, 7.998152]]}, "relaxed_by_dft_angstrom": {"symbols": ["Ta", "Ta", "Ta", "Ta", "Ta", "Ta", "Ta", "Ta", "Ta", "Ta", "Ta", "Ta", "Ta", "Ta", "Ta", "Ta", "Ta", "Ta", "Ta", "Ta", "Ta", "Ta", "Ta", "Ta", "Ta", "Ta", "Ta", "Ta", "Ta", "Ta", "Ta", "Ta", "Ta", "Ta", "Ta", "Ta", "Ta", "Ta", "Ta", "Ta", "Ta", "Ta", "Ta", "Ta", "Ta", "Ta", "Ta", "Ta", "Ta", "Ta", "Ta", "Ta", "Ta", "Ta", "Ta", "Ta", "Ta", "Ta", "Ta", "Ta", "Ta", "Ta", "Ta", "Ta", "Ta", "Ta", "Ta", "Ta", "Ta", "Ta", "Ta", "Ta", "Ta", "Ta", "La", "Ta", "Ta", "Ta", "Ta", "Ta"], "cell": [[9.348517, 0.0, 0.0], [0.0, 5.481054, 0.0], [0.0, 0.0, 28.438871]], "positions": [[5.85687, 2.978255, 22.28512], [8.193237, 1.425837, 21.771269], [5.85687, 0.498096, 23.552075], [8.193557, 4.399483, 23.376611], [5.85687, 3.290832, 24.871208], [8.193214, 1.707916, 24.951498], [5.85687, 5.813733, 26.140591], [8.193672, 4.2582, 26.588143], [5.85687, 2.821223, 27.471479], [8.193719, 1.310596, 28.056341], [1.182612, 5.318082, 0.376415], [3.520276, 3.834509, 1.05427], [1.182612, 2.337109, 1.758299], [3.523822, 0.859529, 2.460738], [1.182612, 4.837366, 3.139234], [3.530344, 3.356853, 3.859405], [1.182612, 1.850377, 4.532632], [3.534196, 5.854739, 5.250227], [1.182612, 4.363473, 5.945495], [3.533468, 2.869254, 6.620022], [5.85687, -0.032157, 20.937065], [3.52019, 3.93872, 20.323596], [5.85687, 2.452219, 19.585876], [3.52241, 0.959889, 18.892809], [5.85687, -0.544855, 18.190814], [3.528502, 3.449865, 17.494779], [5.85687, 1.945626, 16.793848], [3.534237, 0.458327, 16.102526], [5.85687, 4.438054, 15.382742], [3.53277, 2.944691, 14.731513], [5.85687, 1.454756, 13.909141], [3.534533, -0.082777, 13.360514], [5.85687, 3.980367, 12.378883], [3.624328, 2.361328, 12.074567], [5.85687, 0.937332, 10.657875], [3.477993, 4.768668, 10.67047], [5.85687, 3.896934, 9.026313], [3.592555, 2.306361, 9.268207], [5.85687, 1.387137, 7.457894], [3.539677, 5.33185, 7.987221], [1.182612, 2.976827, 22.28543], [3.520504, 1.425837, 21.771269], [1.182612, 0.497893, 23.548435], [3.520184, 4.399483, 23.376611], [1.182612, 3.283199, 24.871625], [3.520527, 1.707916, 24.951498], [1.182612, 5.812252, 26.138113], [3.520069, 4.2582, 26.588143], [1.182612, 2.81698, 27.469994], [3.520021, 1.310596, 28.056341], [5.85687, 5.322965, 0.378475], [8.193464, 3.834509, 1.05427], [5.85687, 2.340073, 1.763444], [8.189919, 0.859529, 2.460738], [5.85687, 4.840476, 3.156946], [8.183396, 3.356853, 3.859405], [5.85687, 1.857143, 4.565331], [8.179545, 5.854739, 5.250227], [5.85687, 4.360822, 5.987013], [8.180273, 2.869254, 6.620022], [1.182612, -0.036983, 20.935289], [8.193551, 3.93872, 20.323596], [1.182612, 2.449125, 19.586852], [8.19133, 0.959889, 18.892809], [1.182612, -0.546332, 18.204341], [8.185239, 3.449865, 17.494779], [1.182612, 1.938618, 16.821155], [8.179504, 0.458327, 16.102526], [1.182612, 4.439514, 15.407239], [8.180971, 2.944691, 14.731513], [1.182612, 1.485927, 14.013157], [8.179208, -0.082777, 13.360514], [1.182612, 4.028272, 12.590331], [8.089413, 2.361328, 12.074567], [1.182612, 1.315837, 10.696369], [8.235748, 4.768668, 10.67047], [1.182612, 3.984178, 8.762556], [8.121186, 2.306361, 9.268207], [1.182612, 1.419916, 7.342249], [8.174064, 5.33185, 7.987221]]}}, {"cell": "clean Σ5(310) tilt boundary", "k_mesh": [3, 3, 2], "energy_eV": -1073966.1591123475, "stress_GPa": [[4.445, -0.6152, -0.0], [-0.6152, 2.4712, -0.0], [-0.0, -0.0, -0.3537]], "total_site_moment_bohr_magnetons": 0.0, "start_made_by": "relaxation in the learned potential PET-OMat", "start_angstrom": {"symbols": ["Ta", "Ta", "Ta", "Ta", "Ta", "Ta", "Ta", "Ta", "Ta", "Ta", "Ta", "Ta", "Ta", "Ta", "Ta", "Ta", "Ta", "Ta", "Ta", "Ta", "Ta", "Ta", "Ta", "Ta", "Ta", "Ta", "Ta", "Ta", "Ta", "Ta", "Ta", "Ta", "Ta", "Ta", "Ta", "Ta", "Ta", "Ta", "Ta", "Ta", "Ta", "Ta", "Ta", "Ta", "Ta", "Ta", "Ta", "Ta", "Ta", "Ta", "Ta", "Ta", "Ta", "Ta", "Ta", "Ta", "Ta", "Ta", "Ta", "Ta", "Ta", "Ta", "Ta", "Ta", "Ta", "Ta", "Ta", "Ta", "Ta", "Ta", "Ta", "Ta", "Ta", "Ta", "Ta", "Ta", "Ta", "Ta", "Ta", "Ta", "Ta", "Ta", "Ta", "Ta", "Ta", "Ta", "Ta", "Ta", "Ta", "Ta", "Ta", "Ta", "Ta", "Ta", "Ta", "Ta", "Ta", "Ta", "Ta", "Ta", "Ta", "Ta", "Ta", "Ta", "Ta", "Ta", "Ta", "Ta"], "cell": [[9.9156, 0.0, 0.0], [0.0, 10.45196, 0.0], [0.0, 0.0, 19.384134]], "positions": [[1.905677, 3.169323, 15.113275], [3.270764, 1.072866, 16.340495], [3.306898, 4.195458, 17.277204], [1.675744, 2.128927, 18.342843], [9.922451, 0.007897, 19.390489], [3.295758, 3.112848, 1.054], [1.664604, 1.046316, 2.11964], [1.700738, 4.168909, 3.056348], [3.065825, 2.072451, 4.283569], [1.079377, 0.556333, 13.975636], [4.097064, 3.685856, 12.748415], [2.480598, 1.582468, 11.811707], [2.502044, 4.741917, 10.746067], [0.833151, 2.620887, 9.698422], [2.469458, 0.499858, 8.650776], [2.490904, 3.659306, 7.585136], [0.874438, 1.555919, 6.648428], [3.892125, 4.685441, 5.421208], [3.558277, 8.395303, 15.113275], [4.923364, 6.298846, 16.340495], [4.959498, 9.421438, 17.277204], [3.328344, 7.354907, 18.342843], [1.659451, 5.233877, 19.390489], [4.948358, 8.338828, 1.054], [3.317204, 6.272296, 2.11964], [3.353338, 9.394889, 3.056348], [4.718425, 7.298431, 4.283569], [2.731977, 5.782313, 13.975636], [5.749664, 8.911836, 12.748415], [4.133198, 6.808448, 11.811707], [4.154644, 9.967897, 10.746067], [2.485751, 7.846867, 9.698422], [4.122058, 5.725838, 8.650776], [4.143504, 8.885286, 7.585136], [2.527038, 6.781899, 6.648428], [5.544725, 9.911421, 5.421208], [5.210877, 3.169323, 15.113275], [6.575964, 1.072866, 16.340495], [6.612098, 4.195458, 17.277204], [4.980944, 2.128927, 18.342843], [3.312051, 0.007897, 19.390489], [6.600958, 3.112848, 1.054], [4.969804, 1.046316, 2.11964], [5.005938, 4.168909, 3.056348], [6.371025, 2.072451, 4.283569], [4.384577, 0.556333, 13.975636], [7.402264, 3.685856, 12.748415], [5.785798, 1.582468, 11.811707], [5.807244, 4.741917, 10.746067], [4.138351, 2.620887, 9.698422], [5.774658, 0.499858, 8.650776], [5.796104, 3.659306, 7.585136], [4.179638, 1.555919, 6.648428], [7.197325, 4.685441, 5.421208], [6.863477, 8.395303, 15.113275], [8.228564, 6.298846, 16.340495], [8.264698, 9.421438, 17.277204], [6.633544, 7.354907, 18.342843], [4.964651, 5.233877, 19.390489], [8.253558, 8.338828, 1.054], [6.622404, 6.272296, 2.11964], [6.658538, 9.394889, 3.056348], [8.023625, 7.298431, 4.283569], [6.037177, 5.782313, 13.975636], [9.054864, 8.911836, 12.748415], [7.438398, 6.808448, 11.811707], [7.459844, 9.967897, 10.746067], [5.790951, 7.846867, 9.698422], [7.427258, 5.725838, 8.650776], [7.448704, 8.885286, 7.585136], [5.832238, 6.781899, 6.648428], [8.849925, 9.911421, 5.421208], [8.516077, 3.169323, 15.113275], [9.881164, 1.072866, 16.340495], [9.917298, 4.195458, 17.277204], [8.286144, 2.128927, 18.342843], [6.617251, 0.007897, 19.390489], [9.906158, 3.112848, 1.054], [8.275004, 1.046316, 2.11964], [8.311138, 4.168909, 3.056348], [9.676225, 2.072451, 4.283569], [7.689777, 0.556333, 13.975636], [0.791864, 3.685856, 12.748415], [9.090998, 1.582468, 11.811707], [9.112444, 4.741917, 10.746067], [7.443551, 2.620887, 9.698422], [9.079858, 0.499858, 8.650776], [9.101304, 3.659306, 7.585136], [7.484838, 1.555919, 6.648428], [0.586925, 4.685441, 5.421208], [0.253077, 8.395303, 15.113275], [1.618164, 6.298846, 16.340495], [1.654298, 9.421438, 17.277204], [0.023144, 7.354907, 18.342843], [8.269851, 5.233877, 19.390489], [1.643158, 8.338828, 1.054], [9.927604, 6.272296, 2.11964], [0.048138, 9.394889, 3.056348], [1.413225, 7.298431, 4.283569], [9.342377, 5.782313, 13.975636], [2.444464, 8.911836, 12.748415], [0.827998, 6.808448, 11.811707], [0.849444, 9.967897, 10.746067], [9.096151, 7.846867, 9.698422], [0.816858, 5.725838, 8.650776], [0.838304, 8.885286, 7.585136], [9.137438, 6.781899, 6.648428], [2.239525, 9.911421, 5.421208]]}, "relaxed_by_dft_angstrom": {"symbols": ["Ta", "Ta", "Ta", "Ta", "Ta", "Ta", "Ta", "Ta", "Ta", "Ta", "Ta", "Ta", "Ta", "Ta", "Ta", "Ta", "Ta", "Ta", "Ta", "Ta", "Ta", "Ta", "Ta", "Ta", "Ta", "Ta", "Ta", "Ta", "Ta", "Ta", "Ta", "Ta", "Ta", "Ta", "Ta", "Ta", "Ta", "Ta", "Ta", "Ta", "Ta", "Ta", "Ta", "Ta", "Ta", "Ta", "Ta", "Ta", "Ta", "Ta", "Ta", "Ta", "Ta", "Ta", "Ta", "Ta", "Ta", "Ta", "Ta", "Ta", "Ta", "Ta", "Ta", "Ta", "Ta", "Ta", "Ta", "Ta", "Ta", "Ta", "Ta", "Ta", "Ta", "Ta", "Ta", "Ta", "Ta", "Ta", "Ta", "Ta", "Ta", "Ta", "Ta", "Ta", "Ta", "Ta", "Ta", "Ta", "Ta", "Ta", "Ta", "Ta", "Ta", "Ta", "Ta", "Ta", "Ta", "Ta", "Ta", "Ta", "Ta", "Ta", "Ta", "Ta", "Ta", "Ta", "Ta", "Ta"], "cell": [[9.9156, 0.0, 0.0], [0.0, 10.45196, 0.0], [0.0, 0.0, 19.384134]], "positions": [[1.894236, 3.07881, 15.076923], [3.283706, 1.064273, 16.367725], [3.313852, 4.16955, 17.258926], [1.668382, 2.124021, 18.364263], [9.922451, 0.007897, 19.390489], [3.30312, 3.117753, 1.03258], [1.65765, 1.072225, 2.137918], [1.687796, 4.177501, 3.029118], [3.077266, 2.162964, 4.31992], [1.067936, 0.46582, 14.011987], [4.110006, 3.677263, 12.721185], [2.487552, 1.55656, 11.829985], [2.494682, 4.737011, 10.724647], [0.833151, 2.620887, 9.698422], [2.47682, 0.504763, 8.672196], [2.48395, 3.685215, 7.566859], [0.861496, 1.564511, 6.675658], [3.903566, 4.775954, 5.384856], [3.546836, 8.30479, 15.076923], [4.936306, 6.290253, 16.367725], [4.966452, 9.39553, 17.258926], [3.320982, 7.350001, 18.364263], [1.659451, 5.233877, 19.390489], [4.95572, 8.343733, 1.03258], [3.31025, 6.298205, 2.137918], [3.340396, 9.403481, 3.029118], [4.729866, 7.388944, 4.31992], [2.720536, 5.6918, 14.011987], [5.762606, 8.903243, 12.721185], [4.140152, 6.78254, 11.829985], [4.147282, 9.962991, 10.724647], [2.485751, 7.846867, 9.698422], [4.12942, 5.730743, 8.672196], [4.13655, 8.911195, 7.566859], [2.514096, 6.790491, 6.675658], [5.556166, 10.001934, 5.384856], [5.199436, 3.07881, 15.076923], [6.588906, 1.064273, 16.367725], [6.619052, 4.16955, 17.258926], [4.973582, 2.124021, 18.364263], [3.312051, 0.007897, 19.390489], [6.60832, 3.117753, 1.03258], [4.96285, 1.072225, 2.137918], [4.992996, 4.177501, 3.029118], [6.382466, 2.162964, 4.31992], [4.373136, 0.46582, 14.011987], [7.415206, 3.677263, 12.721185], [5.792752, 1.55656, 11.829985], [5.799882, 4.737011, 10.724647], [4.138351, 2.620887, 9.698422], [5.78202, 0.504763, 8.672196], [5.78915, 3.685215, 7.566859], [4.166696, 1.564511, 6.675658], [7.208766, 4.775954, 5.384856], [6.852036, 8.30479, 15.076923], [8.241506, 6.290253, 16.367725], [8.271652, 9.39553, 17.258926], [6.626182, 7.350001, 18.364263], [4.964651, 5.233877, 19.390489], [8.26092, 8.343733, 1.03258], [6.61545, 6.298205, 2.137918], [6.645596, 9.403481, 3.029118], [8.035066, 7.388944, 4.31992], [6.025736, 5.6918, 14.011987], [9.067806, 8.903243, 12.721185], [7.445352, 6.78254, 11.829985], [7.452482, 9.962991, 10.724647], [5.790951, 7.846867, 9.698422], [7.43462, 5.730743, 8.672196], [7.44175, 8.911195, 7.566859], [5.819296, 6.790491, 6.675658], [8.861366, 10.001934, 5.384856], [8.504636, 3.07881, 15.076923], [9.894106, 1.064273, 16.367725], [9.924252, 4.16955, 17.258926], [8.278782, 2.124021, 18.364263], [6.617251, 0.007897, 19.390489], [9.91352, 3.117753, 1.03258], [8.26805, 1.072225, 2.137918], [8.298196, 4.177501, 3.029118], [9.687666, 2.162964, 4.31992], [7.678336, 0.46582, 14.011987], [0.804806, 3.677263, 12.721185], [9.097952, 1.55656, 11.829985], [9.105082, 4.737011, 10.724647], [7.443551, 2.620887, 9.698422], [9.08722, 0.504763, 8.672196], [9.09435, 3.685215, 7.566859], [7.471896, 1.564511, 6.675658], [0.598366, 4.775954, 5.384856], [0.241636, 8.30479, 15.076923], [1.631106, 6.290253, 16.367725], [1.661252, 9.39553, 17.258926], [0.015782, 7.350001, 18.364263], [8.269851, 5.233877, 19.390489], [1.65052, 8.343733, 1.03258], [9.92065, 6.298205, 2.137918], [0.035196, 9.403481, 3.029118], [1.424666, 7.388944, 4.31992], [9.330936, 5.6918, 14.011987], [2.457406, 8.903243, 12.721185], [0.834952, 6.78254, 11.829985], [0.842082, 9.962991, 10.724647], [9.096151, 7.846867, 9.698422], [0.82422, 5.730743, 8.672196], [0.83135, 8.911195, 7.566859], [9.124496, 6.790491, 6.675658], [2.250966, 10.001934, 5.384856]]}}, {"cell": "Σ5(310) tilt boundary with one La", "site": "in place of one Ta, 0.2 Å from site 1, with like sites only 2.94 Å apart, 7 neighbours at 2.70–3.20 Å and the next at 3.45", "energy_from_the_grain_eV": -1.485, "k_mesh": [3, 3, 2], "energy_eV": -1070285.6236446777, "stress_GPa": [[2.8911, -0.3211, -0.3139], [-0.3211, 1.008, -0.1716], [-0.3139, -0.1716, -1.4415]], "total_site_moment_bohr_magnetons": 0.0, "start_made_by": "relaxation in the learned potential PET-OMat", "start_angstrom": {"symbols": ["Ta", "Ta", "Ta", "Ta", "Ta", "Ta", "Ta", "Ta", "Ta", "Ta", "Ta", "Ta", "Ta", "Ta", "Ta", "Ta", "Ta", "Ta", "Ta", "Ta", "Ta", "Ta", "Ta", "Ta", "Ta", "Ta", "Ta", "Ta", "Ta", "Ta", "Ta", "Ta", "Ta", "Ta", "Ta", "Ta", "Ta", "Ta", "Ta", "Ta", "Ta", "Ta", "Ta", "Ta", "Ta", "Ta", "Ta", "Ta", "Ta", "Ta", "Ta", "Ta", "Ta", "Ta", "Ta", "Ta", "Ta", "Ta", "Ta", "Ta", "Ta", "Ta", "Ta", "Ta", "Ta", "Ta", "Ta", "Ta", "Ta", "Ta", "Ta", "Ta", "Ta", "Ta", "Ta", "Ta", "Ta", "Ta", "Ta", "Ta", "Ta", "Ta", "Ta", "Ta", "Ta", "Ta", "Ta", "Ta", "Ta", "Ta", "Ta", "Ta", "Ta", "Ta", "Ta", "Ta", "Ta", "Ta", "Ta", "La", "Ta", "Ta", "Ta", "Ta", "Ta", "Ta", "Ta", "Ta"], "cell": [[9.9156, 0.0, 0.0], [0.0, 10.45196, 0.0], [0.0, 0.0, 19.384134]], "positions": [[1.921028, 3.040617, 15.076865], [3.316737, 1.095485, 16.394391], [3.335062, 4.216792, 17.268612], [1.703109, 2.169684, 18.399288], [9.93716, 0.057526, 19.439465], [3.32561, 3.154019, 1.048642], [1.660526, 1.114113, 2.160294], [1.704471, 4.204476, 3.041378], [3.085742, 2.179723, 4.332744], [1.008556, 0.488414, 13.989669], [4.101887, 3.606779, 12.671244], [2.474528, 1.502684, 11.807006], [2.471393, 4.690953, 10.682279], [0.812034, 2.592712, 9.688232], [2.461789, 0.480683, 8.664902], [2.470674, 3.660257, 7.543613], [0.856406, 1.53896, 6.658279], [3.90557, 4.779822, 5.383533], [3.599144, 8.283644, 15.097286], [5.001634, 6.3078, 16.414947], [4.972289, 9.443331, 17.289118], [3.340622, 7.379965, 18.398226], [1.689694, 5.263627, 19.411455], [4.96989, 8.377927, 1.05681], [3.32572, 6.322325, 2.150666], [3.34821, 9.444455, 3.033012], [4.696508, 7.43117, 4.334129], [2.924087, 5.575966, 14.095479], [5.751155, 8.861992, 12.722165], [4.091942, 6.771405, 11.777165], [4.120291, 9.930354, 10.738], [2.474881, 7.831653, 9.666827], [4.114504, 5.698981, 8.644664], [4.137534, 8.887307, 7.560554], [2.506135, 6.777096, 6.665045], [5.554707, 10.009225, 5.393764], [5.107547, 3.146397, 15.099183], [6.591875, 1.124241, 16.35074], [6.691134, 4.180917, 17.228068], [5.005734, 2.175673, 18.367788], [3.332724, 0.050707, 19.416001], [6.625376, 3.15401, 1.037583], [4.976967, 1.107068, 2.148307], [5.012677, 4.205963, 3.036794], [6.385956, 2.181276, 4.329714], [4.344535, 0.425973, 14.024709], [7.312041, 3.616861, 12.736188], [5.789623, 1.497426, 11.833954], [5.779125, 4.702765, 10.696781], [4.118903, 2.592212, 9.682742], [5.768848, 0.483423, 8.674104], [5.777932, 3.665388, 7.55026], [4.15921, 1.550819, 6.679915], [7.254329, 4.753898, 5.399896], [6.77552, 8.342815, 15.156393], [8.275999, 6.372355, 16.519314], [8.242623, 9.445617, 17.324462], [6.633658, 7.388826, 18.426096], [4.992604, 5.257652, 19.409961], [8.278199, 8.382751, 1.075568], [6.622254, 6.331375, 2.153186], [6.655233, 9.43338, 3.049459], [8.041759, 7.407187, 4.324448], [5.824304, 5.76301, 13.91492], [9.081061, 8.868681, 12.683606], [7.377159, 6.758767, 11.72146], [7.432733, 9.934126, 10.707217], [5.765627, 7.834249, 9.665595], [7.415142, 5.702607, 8.644681], [7.431542, 8.89495, 7.548779], [5.815896, 6.765666, 6.65001], [8.848925, 10.017764, 5.389011], [8.617665, 2.846315, 15.041963], [9.941827, 1.051632, 16.433065], [9.983977, 4.192484, 17.259309], [8.287457, 2.164573, 18.38587], [6.632689, 0.056723, 19.421325], [9.936904, 3.155065, 1.043743], [8.279249, 1.105834, 2.155953], [8.308999, 4.216645, 3.022319], [9.644042, 2.217096, 4.345243], [7.749285, 0.346349, 14.050768], [0.815304, 3.594594, 12.653846], [9.065193, 1.529806, 11.828628], [9.048107, 4.685842, 10.700583], [7.423939, 2.587513, 9.692559], [9.078472, 0.487438, 8.661348], [9.09166, 3.655305, 7.55292], [7.459579, 1.554196, 6.678723], [0.601569, 4.781731, 5.38973], [0.088498, 8.536305, 15.235705], [1.727947, 6.378762, 16.419627], [1.703101, 9.419126, 17.309274], [0.04223, 7.39573, 18.409761], [8.298743, 5.262414, 19.392803], [1.65855, 8.377886, 1.059731], [9.93555, 6.327044, 2.152019], [0.05273, 9.436416, 3.054914], [1.438886, 7.401122, 4.320096], [9.361096, 5.704617, 14.088952], [2.37697, 8.831589, 12.766885], [0.858405, 6.739671, 11.671693], [0.837917, 9.926957, 10.716445], [9.074554, 7.832824, 9.659282], [0.80703, 5.706353, 8.655042], [0.816451, 8.899578, 7.545409], [9.118125, 6.777798, 6.663757], [2.300366, 9.979055, 5.409696]]}, "relaxed_by_dft_angstrom": {"symbols": ["Ta", "Ta", "Ta", "Ta", "Ta", "Ta", "Ta", "Ta", "Ta", "Ta", "Ta", "Ta", "Ta", "Ta", "Ta", "Ta", "Ta", "Ta", "Ta", "Ta", "Ta", "Ta", "Ta", "Ta", "Ta", "Ta", "Ta", "Ta", "Ta", "Ta", "Ta", "Ta", "Ta", "Ta", "Ta", "Ta", "Ta", "Ta", "Ta", "Ta", "Ta", "Ta", "Ta", "Ta", "Ta", "Ta", "Ta", "Ta", "Ta", "Ta", "Ta", "Ta", "Ta", "Ta", "Ta", "Ta", "Ta", "Ta", "Ta", "Ta", "Ta", "Ta", "Ta", "Ta", "Ta", "Ta", "Ta", "Ta", "Ta", "Ta", "Ta", "Ta", "Ta", "Ta", "Ta", "Ta", "Ta", "Ta", "Ta", "Ta", "Ta", "Ta", "Ta", "Ta", "Ta", "Ta", "Ta", "Ta", "Ta", "Ta", "Ta", "Ta", "Ta", "Ta", "Ta", "Ta", "Ta", "Ta", "Ta", "La", "Ta", "Ta", "Ta", "Ta", "Ta", "Ta", "Ta", "Ta"], "cell": [[9.9156, 0.0, 0.0], [0.0, 10.45196, 0.0], [0.0, 0.0, 19.384134]], "positions": [[1.939667, 3.058547, 15.113073], [3.377355, 1.112213, 16.415616], [3.357077, 4.237643, 17.292719], [1.74735, 2.173045, 18.401002], [9.979896, 0.065659, 19.431557], [3.351773, 3.157939, 1.066446], [1.708481, 1.121124, 2.156261], [1.7727, 4.19641, 3.117227], [3.26994, 2.093032, 4.264849], [0.932661, 0.542422, 13.936137], [4.06476, 3.587456, 12.672926], [2.412508, 1.521684, 11.782981], [2.420815, 4.691058, 10.684116], [0.76797, 2.594363, 9.677066], [2.414741, 0.464265, 8.674868], [2.403681, 3.673282, 7.51869], [0.819111, 1.525011, 6.678009], [3.977547, 4.73304, 5.387944], [3.669575, 8.262858, 15.096303], [5.046924, 6.280967, 16.41232], [5.03071, 9.445742, 17.284396], [3.389298, 7.395614, 18.378895], [1.742021, 5.273609, 19.421457], [5.028809, 8.384717, 1.075287], [3.347905, 6.333968, 2.163991], [3.377304, 9.458405, 3.041416], [4.732018, 7.425746, 4.320783], [2.883374, 5.62333, 14.05122], [5.708449, 8.857034, 12.768186], [4.03523, 6.794703, 11.759564], [4.075014, 9.923808, 10.758254], [2.423968, 7.815082, 9.669592], [4.066516, 5.682405, 8.636026], [4.09538, 8.866431, 7.574757], [2.495126, 6.747509, 6.637064], [5.423402, 10.074816, 5.380535], [5.079133, 3.193286, 15.12081], [6.595543, 1.131652, 16.330409], [6.736364, 4.192734, 17.213361], [5.055048, 2.184597, 18.361415], [3.378823, 0.05071, 19.405194], [6.673523, 3.163542, 1.026418], [5.05225, 1.077944, 2.118027], [5.049913, 4.230231, 3.010416], [6.344089, 2.19609, 4.318514], [4.2273, 0.459682, 13.982797], [7.212332, 3.55963, 12.780279], [5.75475, 1.475425, 11.837853], [5.742713, 4.692279, 10.714489], [4.078345, 2.583941, 9.681317], [5.739367, 0.467593, 8.6673], [5.769507, 3.640019, 7.565416], [4.0977, 1.575276, 6.72007], [7.243391, 4.748585, 5.409178], [6.851364, 8.335747, 15.16477], [8.377784, 6.383161, 16.56054], [8.273272, 9.458368, 17.339785], [6.681437, 7.39984, 18.425789], [5.031133, 5.275721, 19.405505], [8.300418, 8.388404, 1.094683], [6.674132, 6.335298, 2.147067], [6.728264, 9.430593, 3.124393], [8.219673, 7.327368, 4.265913], [5.707568, 5.809824, 13.841472], [9.026562, 8.856056, 12.663576], [7.302129, 6.784478, 11.705321], [7.386169, 9.923217, 10.70285], [5.712383, 7.832715, 9.656442], [7.360708, 5.684326, 8.655833], [7.364057, 8.908778, 7.520612], [5.779146, 6.752301, 6.666062], [8.931626, 9.969115, 5.394238], [8.704773, 2.843066, 15.046803], [9.976038, 1.024589, 16.434234], [10.048026, 4.191063, 17.289728], [8.32317, 2.171323, 18.376544], [6.676851, 0.059362, 19.413675], [9.98847, 3.157649, 1.063203], [8.299314, 1.118498, 2.163962], [8.334219, 4.224249, 3.033959], [9.675119, 2.207677, 4.334293], [7.788447, 0.365612, 14.04528], [0.812875, 3.612046, 12.688258], [9.025294, 1.554254, 11.812888], [9.011082, 4.677715, 10.727034], [7.383464, 2.565994, 9.69462], [9.030384, 0.469824, 8.652463], [9.051441, 3.635891, 7.56463], [7.450576, 1.525904, 6.649382], [0.458962, 4.851041, 5.371531], [0.125471, 8.542277, 15.19264], [1.728163, 6.385618, 16.400882], [1.755661, 9.422026, 17.281044], [0.107205, 7.409183, 18.419454], [8.343066, 5.263053, 19.394084], [1.715048, 8.39198, 1.046242], [10.013019, 6.295874, 2.129953], [0.087148, 9.46059, 3.023054], [1.391668, 7.424123, 4.315], [9.148884, 5.682936, 14.068913], [2.322808, 8.827769, 12.815245], [0.810066, 6.736685, 11.716691], [0.799859, 9.923175, 10.728406], [9.032391, 7.818639, 9.664171], [0.780045, 5.692884, 8.65032], [0.8085, 8.874096, 7.559229], [9.049179, 6.796305, 6.714953], [2.295411, 9.974672, 5.423208]]}}, {"cell": "Σ5(310) tilt boundary with one La", "site": "in place of one Ta, 0.6 Å from site 2, 3 neighbours at 2.64–2.88 Å and the next at 3.13", "energy_from_the_grain_eV": -1.177, "k_mesh": [3, 3, 2], "energy_eV": -1070285.3303178016, "stress_GPa": [[2.5016, -0.2467, 0.0787], [-0.2467, 1.3194, -0.0634], [0.0787, -0.0634, -1.1695]], "total_site_moment_bohr_magnetons": 0.0, "start_made_by": "relaxation in the learned potential PET-OMat", "start_angstrom": {"symbols": ["Ta", "Ta", "Ta", "Ta", "Ta", "Ta", "Ta", "Ta", "Ta", "Ta", "Ta", "Ta", "Ta", "Ta", "Ta", "Ta", "La", "Ta", "Ta", "Ta", "Ta", "Ta", "Ta", "Ta", "Ta", "Ta", "Ta", "Ta", "Ta", "Ta", "Ta", "Ta", "Ta", "Ta", "Ta", "Ta", "Ta", "Ta", "Ta", "Ta", "Ta", "Ta", "Ta", "Ta", "Ta", "Ta", "Ta", "Ta", "Ta", "Ta", "Ta", "Ta", "Ta", "Ta", "Ta", "Ta", "Ta", "Ta", "Ta", "Ta", "Ta", "Ta", "Ta", "Ta", "Ta", "Ta", "Ta", "Ta", "Ta", "Ta", "Ta", "Ta", "Ta", "Ta", "Ta", "Ta", "Ta", "Ta", "Ta", "Ta", "Ta", "Ta", "Ta", "Ta", "Ta", "Ta", "Ta", "Ta", "Ta", "Ta", "Ta", "Ta", "Ta", "Ta", "Ta", "Ta", "Ta", "Ta", "Ta", "Ta", "Ta", "Ta", "Ta", "Ta", "Ta", "Ta", "Ta", "Ta"], "cell": [[9.9156, 0.0, 0.0], [0.0, 10.45196, 0.0], [0.0, 0.0, 19.384134]], "positions": [[1.883338, 3.088699, 15.097177], [3.269252, 1.062663, 16.369215], [3.297153, 4.169399, 17.270894], [1.655131, 2.120689, 18.372994], [9.918404, 0.010532, 19.395341], [3.282749, 3.108705, 1.050749], [1.615633, 1.100315, 2.17792], [1.697648, 4.072747, 3.139566], [3.549777, 2.003274, 4.108524], [1.065523, 0.478305, 14.026719], [4.106872, 3.680021, 12.749432], [2.493839, 1.558467, 11.851205], [2.493893, 4.736572, 10.746735], [0.829646, 2.62822, 9.744916], [2.517922, 0.489993, 8.718843], [2.480254, 3.739699, 7.670647], [1.090757, 1.673967, 6.213005], [3.840384, 4.70205, 5.39032], [3.5441, 8.302324, 15.080985], [4.920372, 6.285823, 16.368861], [4.953772, 9.39039, 17.2433], [3.304898, 7.339253, 18.364849], [1.644289, 5.2265, 19.404429], [4.939394, 8.325467, 0.998986], [3.279209, 6.265536, 2.153375], [3.330629, 9.409171, 2.983165], [4.667313, 7.383248, 4.345041], [2.711434, 5.69706, 14.029269], [5.771114, 8.909861, 12.742367], [4.140884, 6.784995, 11.868067], [4.154393, 9.963041, 10.763375], [2.483991, 7.84999, 9.734786], [4.139872, 5.742786, 8.723646], [4.196901, 8.876363, 7.644679], [2.528858, 6.786044, 6.704906], [5.610027, 9.946441, 5.403722], [5.187374, 3.078464, 15.091914], [6.582784, 1.061901, 16.355417], [6.610295, 4.171174, 17.249336], [4.957697, 2.1261, 18.340043], [3.277735, -0.004711, 19.368845], [6.587134, 3.133523, 0.971305], [5.01312, 1.035103, 2.014232], [5.005787, 4.195331, 3.031375], [6.459623, 2.108151, 4.260944], [4.369242, 0.466109, 14.027581], [7.420234, 3.681511, 12.747116], [5.804691, 1.561263, 11.867648], [5.80143, 4.73761, 10.765985], [4.147935, 2.616525, 9.746969], [5.806111, 0.511199, 8.737165], [5.770752, 3.722604, 7.623236], [4.251413, 1.575659, 6.729554], [7.237066, 4.752376, 5.417756], [6.859061, 8.293618, 15.081099], [8.235743, 6.286503, 16.378545], [8.268116, 9.394749, 17.250454], [6.613767, 7.347956, 18.355513], [4.935714, 5.231491, 19.380884], [8.266846, 8.341707, 1.027222], [6.562888, 6.33018, 2.115849], [6.627644, 9.364991, 2.995688], [8.060069, 7.381711, 4.3135], [6.025287, 5.689682, 14.029506], [9.077998, 8.906999, 12.730645], [7.451454, 6.786931, 11.861425], [7.465323, 9.969864, 10.750982], [5.801115, 7.835581, 9.742169], [7.427075, 5.743061, 8.710042], [7.464129, 8.933885, 7.617914], [5.824951, 6.772928, 6.68517], [8.617642, 10.044379, 5.290359], [8.510434, 3.076431, 15.087946], [9.890172, 1.063969, 16.374259], [9.920635, 4.168615, 17.269672], [8.27346, 2.128827, 18.351142], [6.612285, -0.009354, 19.342102], [9.920059, 3.124412, 1.047004], [8.250979, 1.045626, 2.072443], [8.201917, 4.287292, 2.950757], [9.327513, 2.354926, 4.262379], [7.702827, 0.456601, 14.029365], [0.804674, 3.682113, 12.748172], [9.107225, 1.562069, 11.849126], [9.107159, 4.744203, 10.749537], [7.461633, 2.625629, 9.73335], [9.118711, 0.532343, 8.689605], [9.070292, 3.734104, 7.614386], [7.419786, 1.602081, 6.741621], [0.411051, 4.974732, 5.339468], [0.235788, 8.310868, 15.085982], [1.620402, 6.289489, 16.377448], [1.652059, 9.391217, 17.264763], [0.006334, 7.346838, 18.376714], [8.264922, 5.235857, 19.378868], [1.622664, 8.340637, 1.04234], [9.945062, 6.29556, 2.152778], [0.027888, 9.419078, 3.059802], [1.45988, 7.400527, 4.322407], [9.326485, 5.69937, 14.029451], [2.453338, 8.908538, 12.742579], [0.839364, 6.786487, 11.85665], [0.854415, 9.974878, 10.728996], [9.11325, 7.868574, 9.719233], [0.818027, 5.753669, 8.711897], [0.839035, 8.93896, 7.569254], [9.097977, 6.848818, 6.731632], [2.606374, 9.792457, 5.487138]]}, "relaxed_by_dft_angstrom": {"symbols": ["Ta", "Ta", "Ta", "Ta", "Ta", "Ta", "Ta", "Ta", "Ta", "Ta", "Ta", "Ta", "Ta", "Ta", "Ta", "Ta", "La", "Ta", "Ta", "Ta", "Ta", "Ta", "Ta", "Ta", "Ta", "Ta", "Ta", "Ta", "Ta", "Ta", "Ta", "Ta", "Ta", "Ta", "Ta", "Ta", "Ta", "Ta", "Ta", "Ta", "Ta", "Ta", "Ta", "Ta", "Ta", "Ta", "Ta", "Ta", "Ta", "Ta", "Ta", "Ta", "Ta", "Ta", "Ta", "Ta", "Ta", "Ta", "Ta", "Ta", "Ta", "Ta", "Ta", "Ta", "Ta", "Ta", "Ta", "Ta", "Ta", "Ta", "Ta", "Ta", "Ta", "Ta", "Ta", "Ta", "Ta", "Ta", "Ta", "Ta", "Ta", "Ta", "Ta", "Ta", "Ta", "Ta", "Ta", "Ta", "Ta", "Ta", "Ta", "Ta", "Ta", "Ta", "Ta", "Ta", "Ta", "Ta", "Ta", "Ta", "Ta", "Ta", "Ta", "Ta", "Ta", "Ta", "Ta", "Ta"], "cell": [[9.9156, 0.0, 0.0], [0.0, 10.45196, 0.0], [0.0, 0.0, 19.384134]], "positions": [[1.997799, 3.032767, 15.08921], [3.294732, 1.038925, 16.418762], [3.284909, 4.208328, 17.293992], [1.657192, 2.132768, 18.381521], [9.936519, 0.022228, 19.411517], [3.300892, 3.114377, 1.072836], [1.631336, 1.10739, 2.191255], [1.706746, 4.09824, 3.137083], [3.583759, 2.001728, 4.096397], [1.089617, 0.475625, 14.01096], [4.12127, 3.654357, 12.723628], [2.444422, 1.589826, 11.818339], [2.472652, 4.740811, 10.758472], [0.814078, 2.62144, 9.732573], [2.49804, 0.459569, 8.710362], [2.447404, 3.723662, 7.651639], [1.095101, 1.648164, 6.173725], [3.712018, 4.742941, 5.363731], [3.479437, 8.328315, 15.094216], [4.920755, 6.297144, 16.347068], [4.996029, 9.381137, 17.224783], [3.313725, 7.356333, 18.347356], [1.663552, 5.224288, 19.400665], [4.960263, 8.334669, 1.004902], [3.310885, 6.253305, 2.121687], [3.340593, 9.445154, 2.993004], [4.624495, 7.36984, 4.302361], [2.79746, 5.644991, 14.04587], [5.732746, 8.93754, 12.807193], [4.145584, 6.792319, 11.86905], [4.160878, 9.967034, 10.781165], [2.483391, 7.840198, 9.735757], [4.129297, 5.735483, 8.705774], [4.206412, 8.851276, 7.664388], [2.521942, 6.826892, 6.727931], [5.581904, 9.92287, 5.423892], [5.073829, 3.154932, 15.143981], [6.560717, 1.081837, 16.318089], [6.598033, 4.182613, 17.262256], [4.984481, 2.144262, 18.343611], [3.302399, 0.003794, 19.37561], [6.597696, 3.131991, 0.996702], [5.044595, 1.01992, 2.014662], [5.049694, 4.224176, 3.06772], [6.504275, 2.050699, 4.202003], [4.214031, 0.552239, 13.987609], [7.410609, 3.67911, 12.720188], [5.805043, 1.549511, 11.876187], [5.791882, 4.738808, 10.743859], [4.122988, 2.618977, 9.732494], [5.782952, 0.5017, 8.732617], [5.734911, 3.730806, 7.599344], [4.23372, 1.586192, 6.730928], [7.288948, 4.703871, 5.431476], [6.97524, 8.2486, 15.081656], [8.261234, 6.266994, 16.424041], [8.256629, 9.431795, 17.278624], [6.621593, 7.3572, 18.361573], [4.955395, 5.24656, 19.386764], [8.291154, 8.351997, 1.054066], [6.58533, 6.346939, 2.119336], [6.641504, 9.351993, 3.018939], [8.167251, 7.32786, 4.268829], [6.048521, 5.692385, 14.015456], [9.095617, 8.880148, 12.708841], [7.404921, 6.820361, 11.835339], [7.446502, 9.976894, 10.760789], [5.791957, 7.842497, 9.743358], [7.401741, 5.741046, 8.69177], [7.460383, 8.927988, 7.63143], [5.850852, 6.783688, 6.634883], [8.521273, 10.021767, 5.288383], [8.449534, 3.096832, 15.093958], [9.889271, 1.072652, 16.35443], [9.954645, 4.157412, 17.248785], [8.283734, 2.137119, 18.341993], [6.632851, -0.002095, 19.351868], [9.937316, 3.128799, 1.054012], [8.279795, 1.023604, 2.083153], [8.228363, 4.302303, 2.951027], [9.30914, 2.316773, 4.265316], [7.793398, 0.412065, 14.040794], [0.760934, 3.706126, 12.806644], [9.10369, 1.573214, 11.845936], [9.108043, 4.745575, 10.759683], [7.453103, 2.619784, 9.72261], [9.104495, 0.524121, 8.664413], [9.067954, 3.713797, 7.625398], [7.365819, 1.633552, 6.73235], [0.414773, 4.924065, 5.367322], [0.147247, 8.374212, 15.132232], [1.604481, 6.310145, 16.344415], [1.63912, 9.407455, 17.282635], [0.034889, 7.359616, 18.384524], [8.281759, 5.234171, 19.382725], [1.638102, 8.357328, 1.064893], [9.986375, 6.287416, 2.126184], [0.086164, 9.428488, 3.120529], [1.561525, 7.296803, 4.271706], [9.187684, 5.770399, 13.999547], [2.446717, 8.90366, 12.719948], [0.844986, 6.766137, 11.871012], [0.839009, 9.975293, 10.715505], [9.101464, 7.86158, 9.722331], [0.811263, 5.733136, 8.720132], [0.820661, 8.919831, 7.562689], [9.066576, 6.819721, 6.747535], [2.608334, 9.765987, 5.510953]]}}, {"cell": "clean Σ5(210) tilt boundary", "k_mesh": [3, 5, 2], "energy_eV": -835308.8032134116, "stress_GPa": [[0.7953, 0.0157, -0.1755], [0.0157, 1.0416, 0.3076], [-0.1755, 0.3076, 0.9779]], "total_site_moment_bohr_magnetons": 0.0, "start_made_by": "relaxation in the learned potential PET-OMat", "start_angstrom": {"symbols": ["Ta", "Ta", "Ta", "Ta", "Ta", "Ta", "Ta", "Ta", "Ta", "Ta", "Ta", "Ta", "Ta", "Ta", "Ta", "Ta", "Ta", "Ta", "Ta", "Ta", "Ta", "Ta", "Ta", "Ta", "Ta", "Ta", "Ta", "Ta", "Ta", "Ta", "Ta", "Ta", "Ta", "Ta", "Ta", "Ta", "Ta", "Ta", "Ta", "Ta", "Ta", "Ta", "Ta", "Ta", "Ta", "Ta", "Ta", "Ta", "Ta", "Ta", "Ta", "Ta", "Ta", "Ta", "Ta", "Ta", "Ta", "Ta", "Ta", "Ta", "Ta", "Ta", "Ta", "Ta", "Ta", "Ta", "Ta", "Ta", "Ta", "Ta", "Ta", "Ta", "Ta", "Ta", "Ta", "Ta", "Ta", "Ta", "Ta", "Ta", "Ta", "Ta", "Ta", "Ta"], "cell": [[9.9156, 0.0, 0.0], [0.0, 7.390652, -0.0], [-0.110173, -1.354953, 21.16825]], "positions": [[2.331821, 5.720113, 16.46456], [0.707757, 3.437848, 17.27122], [2.367544, 1.198331, 17.72173], [0.707716, -0.966713, 18.577754], [2.358245, 4.180233, 19.387665], [0.709623, 1.94522, 20.054784], [2.362654, -0.242961, 20.779695], [0.817582, 6.259807, 0.418793], [2.470614, 4.071626, 1.143704], [0.821991, 1.836613, 1.810823], [2.47252, 6.983559, 2.620734], [0.812692, 4.818515, 3.476759], [2.47248, 2.578999, 3.927269], [0.848415, 0.296733, 4.733928], [2.388651, 2.924441, 15.149951], [0.732901, 0.554519, 15.19056], [2.448808, 5.698879, 13.828199], [0.764346, 3.420771, 13.027837], [2.407358, 1.151519, 12.613244], [0.765947, 6.351472, 11.695096], [2.420421, 4.150055, 10.894097], [0.759815, 1.866792, 10.304392], [2.41429, -0.334626, 9.503392], [0.772878, 4.865328, 8.585244], [2.41589, 2.596075, 8.170651], [0.731429, 0.317967, 7.370289], [2.447335, 5.462327, 6.007928], [0.791585, 3.092405, 6.048538], [5.637021, 5.720113, 16.46456], [4.012957, 3.437848, 17.27122], [5.672744, 1.198331, 17.72173], [4.012916, -0.966713, 18.577754], [5.663445, 4.180233, 19.387665], [4.014823, 1.94522, 20.054784], [5.667854, -0.242961, 20.779695], [4.122782, 6.259807, 0.418793], [5.775814, 4.071626, 1.143704], [4.127191, 1.836613, 1.810823], [5.77772, 6.983559, 2.620734], [4.117892, 4.818515, 3.476759], [5.77768, 2.578999, 3.927269], [4.153615, 0.296733, 4.733928], [5.693851, 2.924441, 15.149951], [4.038101, 0.554519, 15.19056], [5.754008, 5.698879, 13.828199], [4.069546, 3.420771, 13.027837], [5.712558, 1.151519, 12.613244], [4.071147, 6.351472, 11.695096], [5.725621, 4.150055, 10.894097], [4.065015, 1.866792, 10.304392], [5.71949, -0.334626, 9.503392], [4.078078, 4.865328, 8.585244], [5.72109, 2.596075, 8.170651], [4.036629, 0.317967, 7.370289], [5.752535, 5.462327, 6.007928], [4.096785, 3.092405, 6.048538], [8.942221, 5.720113, 16.46456], [7.318157, 3.437848, 17.27122], [8.977944, 1.198331, 17.72173], [7.318116, -0.966713, 18.577754], [8.968645, 4.180233, 19.387665], [7.320023, 1.94522, 20.054784], [8.973054, -0.242961, 20.779695], [7.427982, 6.259807, 0.418793], [9.081014, 4.071626, 1.143704], [7.432391, 1.836613, 1.810823], [9.08292, 6.983559, 2.620734], [7.423092, 4.818515, 3.476759], [9.08288, 2.578999, 3.927269], [7.458815, 0.296733, 4.733928], [8.999051, 2.924441, 15.149951], [7.343301, 0.554519, 15.19056], [9.059208, 5.698879, 13.828199], [7.374746, 3.420771, 13.027837], [9.017758, 1.151519, 12.613244], [7.376347, 6.351472, 11.695096], [9.030821, 4.150055, 10.894097], [7.370215, 1.866792, 10.304392], [9.02469, -0.334626, 9.503392], [7.383278, 4.865328, 8.585244], [9.02629, 2.596075, 8.170651], [7.341829, 0.317967, 7.370289], [9.057735, 5.462327, 6.007928], [7.401985, 3.092405, 6.048538]]}, "relaxed_by_dft_angstrom": {"symbols": ["Ta", "Ta", "Ta", "Ta", "Ta", "Ta", "Ta", "Ta", "Ta", "Ta", "Ta", "Ta", "Ta", "Ta", "Ta", "Ta", "Ta", "Ta", "Ta", "Ta", "Ta", "Ta", "Ta", "Ta", "Ta", "Ta", "Ta", "Ta", "Ta", "Ta", "Ta", "Ta", "Ta", "Ta", "Ta", "Ta", "Ta", "Ta", "Ta", "Ta", "Ta", "Ta", "Ta", "Ta", "Ta", "Ta", "Ta", "Ta", "Ta", "Ta", "Ta", "Ta", "Ta", "Ta", "Ta", "Ta", "Ta", "Ta", "Ta", "Ta", "Ta", "Ta", "Ta", "Ta", "Ta", "Ta", "Ta", "Ta", "Ta", "Ta", "Ta", "Ta", "Ta", "Ta", "Ta", "Ta", "Ta", "Ta", "Ta", "Ta", "Ta", "Ta", "Ta", "Ta"], "cell": [[9.9156, 0.0, 0.0], [0.0, 7.390652, 0.0], [-0.110173, -1.354953, 21.16825]], "positions": [[2.364726, 5.75536, 16.463257], [0.719216, 3.47511, 17.212908], [2.372584, 1.212873, 17.732911], [0.716067, -0.950375, 18.573926], [2.365039, 4.183487, 19.363281], [0.711628, 1.952813, 20.061091], [2.363083, -0.239271, 20.784407], [0.817154, 6.256117, 0.414081], [2.468608, 4.064034, 1.137398], [0.815198, 1.833359, 1.835207], [2.464169, 6.967221, 2.624562], [0.807653, 4.803973, 3.465577], [2.461021, 2.541736, 3.985581], [0.815511, 0.261486, 4.735232], [2.391079, 2.833322, 15.153283], [0.73687, 0.506057, 15.173899], [2.424393, 5.732761, 13.83112], [0.758031, 3.450797, 13.090516], [2.407962, 1.176406, 12.5863], [0.762352, 6.370511, 11.702015], [2.417459, 4.134384, 10.928939], [0.762777, 1.882463, 10.269549], [2.417885, -0.353665, 9.496474], [0.772275, 4.84044, 8.612188], [2.422205, 2.56605, 8.107973], [0.755844, 0.284086, 7.367368], [2.443366, 5.51079, 6.024589], [0.789157, 3.183525, 6.045205], [5.669926, 5.75536, 16.463257], [4.024416, 3.47511, 17.212908], [5.677784, 1.212873, 17.732911], [4.021267, -0.950375, 18.573926], [5.670239, 4.183487, 19.363281], [4.016828, 1.952813, 20.061091], [5.668283, -0.239271, 20.784407], [4.122354, 6.256117, 0.414081], [5.773808, 4.064034, 1.137398], [4.120398, 1.833359, 1.835207], [5.769369, 6.967221, 2.624562], [4.112853, 4.803973, 3.465577], [5.766221, 2.541736, 3.985581], [4.120711, 0.261486, 4.735232], [5.696279, 2.833322, 15.153283], [4.04207, 0.506057, 15.173899], [5.729593, 5.732761, 13.83112], [4.063231, 3.450797, 13.090516], [5.713162, 1.176406, 12.5863], [4.067552, 6.370511, 11.702015], [5.722659, 4.134384, 10.928939], [4.067977, 1.882463, 10.269549], [5.723085, -0.353665, 9.496474], [4.077475, 4.84044, 8.612188], [5.727405, 2.56605, 8.107973], [4.061044, 0.284086, 7.367368], [5.748566, 5.51079, 6.024589], [4.094357, 3.183525, 6.045205], [8.975126, 5.75536, 16.463257], [7.329616, 3.47511, 17.212908], [8.982984, 1.212873, 17.732911], [7.326467, -0.950375, 18.573926], [8.975439, 4.183487, 19.363281], [7.322028, 1.952813, 20.061091], [8.973483, -0.239271, 20.784407], [7.427554, 6.256117, 0.414081], [9.079008, 4.064034, 1.137398], [7.425598, 1.833359, 1.835207], [9.074569, 6.967221, 2.624562], [7.418053, 4.803973, 3.465577], [9.071421, 2.541736, 3.985581], [7.425911, 0.261486, 4.735232], [9.001479, 2.833322, 15.153283], [7.34727, 0.506057, 15.173899], [9.034793, 5.732761, 13.83112], [7.368431, 3.450797, 13.090516], [9.018362, 1.176406, 12.5863], [7.372752, 6.370511, 11.702015], [9.027859, 4.134384, 10.928939], [7.373177, 1.882463, 10.269549], [9.028285, -0.353665, 9.496474], [7.382675, 4.84044, 8.612188], [9.032605, 2.56605, 8.107973], [7.366244, 0.284086, 7.367368], [9.053766, 5.51079, 6.024589], [7.399557, 3.183525, 6.045205]]}}, {"cell": "Σ5(210) tilt boundary with one La", "site": "in place of one Ta, 0.4 Å from site 3, with like sites only 2.63 Å apart, 12 neighbours at 2.63–3.60 Å and the next at 3.98", "energy_from_the_grain_eV": -1.303, "k_mesh": [3, 5, 2], "energy_eV": -831628.0352498037, "stress_GPa": [[-0.3025, 0.0003, -0.1972], [0.0003, -0.106, 0.6904], [-0.1972, 0.6904, -0.9978]], "total_site_moment_bohr_magnetons": 0.0, "start_made_by": "relaxation in the learned potential PET-OMat", "start_angstrom": {"symbols": ["Ta", "Ta", "Ta", "Ta", "Ta", "Ta", "Ta", "Ta", "Ta", "Ta", "Ta", "Ta", "Ta", "Ta", "Ta", "Ta", "Ta", "Ta", "Ta", "Ta", "Ta", "Ta", "Ta", "Ta", "Ta", "Ta", "Ta", "Ta", "Ta", "Ta", "Ta", "Ta", "Ta", "Ta", "Ta", "Ta", "Ta", "Ta", "Ta", "Ta", "Ta", "Ta", "Ta", "Ta", "Ta", "Ta", "Ta", "Ta", "Ta", "Ta", "Ta", "Ta", "Ta", "Ta", "Ta", "Ta", "Ta", "Ta", "Ta", "Ta", "Ta", "Ta", "Ta", "Ta", "Ta", "Ta", "Ta", "Ta", "Ta", "La", "Ta", "Ta", "Ta", "Ta", "Ta", "Ta", "Ta", "Ta", "Ta", "Ta", "Ta", "Ta", "Ta", "Ta"], "cell": [[9.9156, 0.0, 0.0], [0.0, 7.390652, 0.0], [-0.110173, -1.354953, 21.16825]], "positions": [[2.388628, 5.762283, 16.460449], [0.728936, 3.502643, 17.195258], [2.376624, 1.250223, 17.725475], [0.720957, -0.895684, 18.538554], [2.369202, 4.242908, 19.33439], [0.710725, 2.027157, 20.038006], [2.361547, -0.156069, 20.738243], [0.810001, 6.334951, 0.352751], [2.466091, 4.164452, 1.124892], [0.811144, 1.935294, 1.772161], [2.455381, 7.076203, 2.492865], [0.780289, 4.942192, 3.492013], [2.44732, 2.673451, 3.934687], [0.947816, 0.305503, 4.6672], [2.393754, 2.796985, 15.155927], [0.744617, 0.477526, 15.192605], [2.420895, 5.678488, 13.85072], [0.758955, 3.377443, 13.106501], [2.412347, 1.105624, 12.599777], [0.774878, 6.28872, 11.7312], [2.420721, 4.030346, 10.962517], [0.7781, 1.793629, 10.282417], [2.428944, -0.454334, 9.503899], [0.788861, 4.716011, 8.678483], [2.434056, 2.460696, 8.088916], [0.786304, 0.213913, 7.37608], [2.436184, 5.428511, 6.23366], [0.757518, 3.094434, 6.024445], [5.69236, 5.761235, 16.461015], [4.031886, 3.502617, 17.194592], [5.682114, 1.248715, 17.723981], [4.027624, -0.895952, 18.538401], [5.677611, 4.239918, 19.329202], [4.019232, 2.027368, 20.03813], [5.665634, -0.168824, 20.739927], [4.125306, 6.335127, 0.351931], [5.763711, 4.164419, 1.118746], [4.109356, 1.93558, 1.770986], [5.756434, 7.089133, 2.509997], [4.127349, 4.941422, 3.491684], [5.725046, 2.63048, 3.885244], [3.946677, 0.305177, 4.65395], [5.697815, 2.79172, 15.15677], [4.046944, 0.47768, 15.191953], [5.723029, 5.675276, 13.852574], [4.061544, 3.377353, 13.106384], [5.710638, 1.101781, 12.608802], [4.062438, 6.288521, 11.72987], [5.722151, 4.028203, 10.974274], [4.071279, 1.793269, 10.281717], [5.69906, -0.462307, 9.57262], [4.067255, 4.715596, 8.676588], [5.753513, 2.481563, 8.092856], [4.104699, 0.213279, 7.367209], [5.611439, 5.455573, 6.323528], [4.116992, 3.090655, 6.02204], [9.000096, 5.761013, 16.461351], [7.338016, 3.502094, 17.19317], [8.986536, 1.248869, 17.724254], [7.332054, -0.897828, 18.540134], [8.976399, 4.239976, 19.329021], [7.323272, 2.020808, 20.032414], [8.973189, -0.169071, 20.740487], [7.426467, 6.334291, 0.373258], [9.083913, 4.1637, 1.119809], [7.417494, 1.941501, 1.759376], [9.076734, 7.088998, 2.512159], [7.41725, 4.881981, 3.382169], [9.086907, 2.624946, 3.884857], [7.397971, 0.335556, 5.019677], [9.006685, 2.791799, 15.15727], [7.353684, 0.473215, 15.18595], [9.032706, 5.675845, 13.852439], [7.36782, 3.369288, 13.109857], [9.029331, 1.101758, 12.609801], [7.375717, 6.284472, 11.755079], [9.033327, 4.028728, 10.975513], [7.38221, 1.78772, 10.295762], [9.071782, -0.462799, 9.575617], [7.385061, 4.737959, 8.704254], [9.032533, 2.483817, 8.094953], [7.40782, 0.216321, 7.667578], [9.176558, 5.452021, 6.323569], [7.39793, 3.438154, 6.019583]]}, "relaxed_by_dft_angstrom": {"symbols": ["Ta", "Ta", "Ta", "Ta", "Ta", "Ta", "Ta", "Ta", "Ta", "Ta", "Ta", "Ta", "Ta", "Ta", "Ta", "Ta", "Ta", "Ta", "Ta", "Ta", "Ta", "Ta", "Ta", "Ta", "Ta", "Ta", "Ta", "Ta", "Ta", "Ta", "Ta", "Ta", "Ta", "Ta", "Ta", "Ta", "Ta", "Ta", "Ta", "Ta", "Ta", "Ta", "Ta", "Ta", "Ta", "Ta", "Ta", "Ta", "Ta", "Ta", "Ta", "Ta", "Ta", "Ta", "Ta", "Ta", "Ta", "Ta", "Ta", "Ta", "Ta", "Ta", "Ta", "Ta", "Ta", "Ta", "Ta", "Ta", "Ta", "La", "Ta", "Ta", "Ta", "Ta", "Ta", "Ta", "Ta", "Ta", "Ta", "Ta", "Ta", "Ta", "Ta", "Ta"], "cell": [[9.9156, 0.0, 0.0], [0.0, 7.390652, 0.0], [-0.110173, -1.354953, 21.16825]], "positions": [[2.373434, 5.811411, 16.493906], [0.725059, 3.552033, 17.179328], [2.376869, 1.284822, 17.713162], [0.721686, -0.864456, 18.571423], [2.369408, 4.26179, 19.340737], [0.713194, 2.049935, 20.03271], [2.366616, -0.134973, 20.756691], [0.815056, 6.353681, 0.363666], [2.471194, 4.181398, 1.110611], [0.811324, 1.941848, 1.764955], [2.466878, 7.078103, 2.538232], [0.792724, 4.939904, 3.475148], [2.459653, 2.707276, 3.895389], [0.981976, 0.334551, 4.704551], [2.393175, 2.80469, 15.148519], [0.742408, 0.475673, 15.143236], [2.417654, 5.615815, 13.886137], [0.758462, 3.329678, 13.084412], [2.409619, 1.068067, 12.592522], [0.770088, 6.261935, 11.760657], [2.417142, 4.027301, 10.946909], [0.779962, 1.775317, 10.282818], [2.420199, -0.462858, 9.533749], [0.804397, 4.705264, 8.645174], [2.426373, 2.431508, 8.081012], [0.731857, 0.174923, 7.388039], [2.440071, 5.374059, 6.112758], [0.750312, 3.028223, 6.019847], [5.675561, 5.818637, 16.499194], [4.030201, 3.551983, 17.178922], [5.682573, 1.285061, 17.719025], [4.024353, -0.864107, 18.57103], [5.675735, 4.26242, 19.338256], [4.022253, 2.050453, 20.03287], [5.666444, -0.142065, 20.746368], [4.131222, 6.354569, 0.363996], [5.774748, 4.183483, 1.107798], [4.12854, 1.942872, 1.76554], [5.771691, 7.08061, 2.553378], [4.130937, 4.940113, 3.47582], [5.727402, 2.670923, 3.849227], [3.960551, 0.3374, 4.69964], [5.699221, 2.799295, 15.150111], [4.043706, 0.475563, 15.143296], [5.723039, 5.601966, 13.892726], [4.060349, 3.329311, 13.084096], [5.710716, 1.061668, 12.604784], [4.058261, 6.262938, 11.759385], [5.715316, 4.018922, 10.956501], [4.056435, 1.77605, 10.281349], [5.683238, -0.478543, 9.604586], [4.0455, 4.704551, 8.644617], [5.735535, 2.470803, 8.128577], [4.107912, 0.172359, 7.385236], [5.647452, 5.432393, 6.212158], [4.128271, 3.033599, 6.017538], [8.986699, 5.819089, 16.499828], [7.335133, 3.557098, 17.180921], [8.986283, 1.284821, 17.71872], [7.330367, -0.869603, 18.575728], [8.978542, 4.262088, 19.338412], [7.325245, 2.050008, 20.026466], [8.981298, -0.142404, 20.746482], [7.431371, 6.362734, 0.393411], [9.083216, 4.181034, 1.108234], [7.425834, 1.931597, 1.763953], [9.080587, 7.079409, 2.550808], [7.420989, 4.901772, 3.40959], [9.108105, 2.668288, 3.843478], [7.432252, 0.487991, 5.059598], [9.002927, 2.800357, 15.150714], [7.351038, 0.47036, 15.138485], [9.027095, 5.602912, 13.893349], [7.36705, 3.315519, 13.083793], [9.02416, 1.060946, 12.605453], [7.371558, 6.248023, 11.784265], [9.034195, 4.018141, 10.957418], [7.375299, 1.768634, 10.302207], [9.072159, -0.478685, 9.607916], [7.381869, 4.718088, 8.702124], [9.031816, 2.471927, 8.133406], [7.380344, 0.161433, 7.670933], [9.148772, 5.427415, 6.208946], [7.401236, 3.374068, 6.031464]]}}, {"cell": "Σ5(210) tilt boundary with one La", "site": "in place of one Ta, 0.4 Å from site 3, with like sites only 2.63 Å apart, 12 neighbours at 2.63–3.61 Å and the next at 3.98", "energy_from_the_grain_eV": -1.294, "k_mesh": [3, 5, 2], "energy_eV": -831628.0233867179, "stress_GPa": [[-0.1781, 0.0009, -0.1937], [0.0009, -0.19, -0.0997], [-0.1937, -0.0997, -1.0411]], "total_site_moment_bohr_magnetons": 0.0, "start_made_by": "relaxation in the learned potential PET-OMat", "start_angstrom": {"symbols": ["Ta", "Ta", "Ta", "Ta", "Ta", "Ta", "Ta", "Ta", "Ta", "Ta", "Ta", "Ta", "Ta", "Ta", "Ta", "Ta", "Ta", "Ta", "Ta", "Ta", "Ta", "Ta", "Ta", "Ta", "Ta", "La", "Ta", "Ta", "Ta", "Ta", "Ta", "Ta", "Ta", "Ta", "Ta", "Ta", "Ta", "Ta", "Ta", "Ta", "Ta", "Ta", "Ta", "Ta", "Ta", "Ta", "Ta", "Ta", "Ta", "Ta", "Ta", "Ta", "Ta", "Ta", "Ta", "Ta", "Ta", "Ta", "Ta", "Ta", "Ta", "Ta", "Ta", "Ta", "Ta", "Ta", "Ta", "Ta", "Ta", "Ta", "Ta", "Ta", "Ta", "Ta", "Ta", "Ta", "Ta", "Ta", "Ta", "Ta", "Ta", "Ta", "Ta", "Ta"], "cell": [[9.9156, 0.0, 0.0], [0.0, 7.390652, 0.0], [-0.110173, -1.354953, 21.16825]], "positions": [[2.351238, 5.74632, 16.488083], [0.717911, 3.444099, 17.218044], [2.372629, 1.174052, 17.730299], [0.709895, -1.000016, 18.587685], [2.358365, 4.121501, 19.357893], [0.705901, 1.88196, 20.049556], [2.358528, -0.306276, 20.778234], [0.808783, 6.16868, 0.369857], [2.467075, 3.968417, 1.10814], [0.803452, 1.747287, 1.822636], [2.488724, 6.863065, 2.545715], [0.801766, 4.702381, 3.389567], [2.435915, 2.450723, 4.009733], [0.779196, 0.174098, 4.448207], [2.403221, 2.843235, 15.177326], [0.746232, 0.521122, 15.144354], [2.42814, 5.774361, 13.877571], [0.771809, 3.527601, 13.136978], [2.422266, 1.257683, 12.62548], [0.775693, 6.475829, 11.772289], [2.435681, 4.259137, 10.966416], [0.783213, 2.010266, 10.35401], [2.444385, -0.216667, 9.614303], [0.784105, 4.928781, 8.708651], [2.46793, 2.672161, 8.215107], [0.793914, 0.354952, 7.090227], [2.56484, 5.443442, 5.803865], [0.793192, 3.423573, 6.071512], [5.656199, 5.745638, 16.486212], [4.023719, 3.445724, 17.223995], [5.677522, 1.17422, 17.729781], [4.017101, -0.99983, 18.592152], [5.66407, 4.122292, 19.3606], [4.013864, 1.885175, 20.051206], [5.660503, -0.304608, 20.791054], [4.124615, 6.178417, 0.391534], [5.765153, 3.971722, 1.126155], [4.111331, 1.753747, 1.837698], [5.757124, 6.880839, 2.61605], [4.120484, 4.690467, 3.433309], [5.753798, 2.432299, 4.014585], [4.079848, 0.183501, 4.742737], [5.703185, 2.844329, 15.176404], [4.05148, 0.515684, 15.138194], [5.737961, 5.775924, 13.871621], [4.077174, 3.531456, 13.126682], [5.728434, 1.264799, 12.623408], [4.076323, 6.47623, 11.790027], [5.737334, 4.260277, 10.957397], [4.090992, 2.00336, 10.340264], [5.741936, -0.234058, 9.628467], [4.068627, 4.99224, 8.605214], [5.749483, 2.722651, 8.173211], [4.248761, 0.35538, 7.458464], [5.752324, 5.438304, 5.910865], [4.076627, 3.098726, 6.079417], [8.960588, 5.745882, 16.488065], [7.327859, 3.445349, 17.223604], [8.982596, 1.173864, 17.729878], [7.318359, -0.999898, 18.592089], [8.969345, 4.121361, 19.357688], [7.313192, 1.884959, 20.05086], [8.962977, -0.306356, 20.778009], [7.409165, 6.178181, 0.391361], [9.064096, 3.967942, 1.107342], [7.410132, 1.753434, 1.837061], [9.027069, 6.86376, 2.545715], [7.396414, 4.690396, 3.430773], [9.069961, 2.45049, 4.007957], [7.394514, 0.183937, 4.7395], [9.002815, 2.843296, 15.176705], [7.357097, 0.516108, 15.137622], [9.050094, 5.774805, 13.87778], [7.382847, 3.531867, 13.125966], [9.033768, 1.257606, 12.624604], [7.392191, 6.47606, 11.789007], [9.039729, 4.2592, 10.964618], [7.388661, 2.003415, 10.340077], [9.036249, -0.215756, 9.6148], [7.419732, 4.993682, 8.603407], [9.030028, 2.668105, 8.218189], [7.249283, 0.354283, 7.451312], [8.942155, 5.439219, 5.798314], [7.428528, 3.101351, 6.077629]]}, "relaxed_by_dft_angstrom": {"symbols": ["Ta", "Ta", "Ta", "Ta", "Ta", "Ta", "Ta", "Ta", "Ta", "Ta", "Ta", "Ta", "Ta", "Ta", "Ta", "Ta", "Ta", "Ta", "Ta", "Ta", "Ta", "Ta", "Ta", "Ta", "Ta", "La", "Ta", "Ta", "Ta", "Ta", "Ta", "Ta", "Ta", "Ta", "Ta", "Ta", "Ta", "Ta", "Ta", "Ta", "Ta", "Ta", "Ta", "Ta", "Ta", "Ta", "Ta", "Ta", "Ta", "Ta", "Ta", "Ta", "Ta", "Ta", "Ta", "Ta", "Ta", "Ta", "Ta", "Ta", "Ta", "Ta", "Ta", "Ta", "Ta", "Ta", "Ta", "Ta", "Ta", "Ta", "Ta", "Ta", "Ta", "Ta", "Ta", "Ta", "Ta", "Ta", "Ta", "Ta", "Ta", "Ta", "Ta", "Ta"], "cell": [[9.9156, 0.0, 0.0], [0.0, 7.390652, 0.0], [-0.110173, -1.354953, 21.16825]], "positions": [[2.366727, 5.683937, 16.452797], [0.722269, 3.402344, 17.242278], [2.376672, 1.140854, 17.73765], [0.717933, -1.022793, 18.55957], [2.365563, 4.111152, 19.360141], [0.713146, 1.87146, 20.053581], [2.368108, -0.318176, 20.764585], [0.818694, 6.158142, 0.359816], [2.47945, 3.971044, 1.120391], [0.815972, 1.75006, 1.80497], [2.509225, 6.87542, 2.530308], [0.810138, 4.710016, 3.396292], [2.456122, 2.472312, 3.969326], [0.809378, 0.155749, 4.444283], [2.390212, 2.843406, 15.189141], [0.740371, 0.513858, 15.201837], [2.420146, 5.818676, 13.840808], [0.758268, 3.560182, 13.157697], [2.414469, 1.276426, 12.633642], [0.763018, 6.483705, 11.729738], [2.422664, 4.261537, 10.983683], [0.769527, 1.992783, 10.352799], [2.423851, -0.228742, 9.570262], [0.774723, 4.945546, 8.691316], [2.466801, 2.715267, 8.252223], [0.768306, 0.530869, 7.051073], [2.544987, 5.451663, 5.893364], [0.793461, 3.40059, 6.066463], [5.670942, 5.690894, 16.452852], [4.028238, 3.403536, 17.243012], [5.680123, 1.144002, 17.738763], [4.025761, -1.023238, 18.569208], [5.671748, 4.115232, 19.365497], [4.021999, 1.874979, 20.056528], [5.669759, -0.320744, 20.774985], [4.135901, 6.17734, 0.390248], [5.774779, 3.977544, 1.133236], [4.133221, 1.752103, 1.822644], [5.770379, 6.890608, 2.614922], [4.145408, 4.700603, 3.449378], [5.76559, 2.44524, 4.014007], [4.080111, 0.187035, 4.73882], [5.6985, 2.851928, 15.185862], [4.047109, 0.522568, 15.178896], [5.721592, 5.815976, 13.834441], [4.061297, 3.552765, 13.151267], [5.716421, 1.280429, 12.618243], [4.058732, 6.484962, 11.75495], [5.724365, 4.262695, 10.977453], [4.068338, 2.008302, 10.347293], [5.728179, -0.224017, 9.598697], [4.062377, 4.988085, 8.623163], [5.736, 2.74422, 8.210509], [4.23835, 0.375406, 7.423039], [5.753901, 5.396444, 5.947817], [4.065316, 3.051415, 6.082381], [8.976906, 5.68537, 16.452442], [7.33175, 3.403984, 17.242804], [8.98329, 1.141018, 17.737365], [7.325984, -1.023398, 18.568973], [8.97864, 4.110977, 19.359851], [7.31954, 1.875224, 20.056166], [8.971474, -0.318486, 20.763703], [7.4172, 6.176793, 0.389192], [9.070267, 3.970455, 1.119594], [7.41359, 1.751989, 1.821675], [9.032369, 6.87539, 2.52732], [7.388281, 4.701062, 3.449064], [9.075694, 2.47322, 3.966198], [7.459019, 0.188458, 4.735647], [9.006152, 2.844072, 15.188989], [7.3498, 0.522863, 15.177974], [9.023473, 5.820063, 13.840441], [7.370785, 3.553121, 13.1509], [9.018784, 1.276502, 12.633256], [7.383531, 6.483961, 11.754171], [9.026559, 4.259464, 10.982546], [7.384452, 2.007735, 10.347351], [9.028946, -0.229455, 9.570647], [7.404704, 4.987388, 8.623448], [9.005108, 2.712622, 8.255418], [7.214966, 0.37246, 7.417215], [8.962254, 5.448204, 5.897206], [7.441254, 3.048557, 6.080676]]}}, {"cell": "Σ5(210) tilt boundary with one La", "site": "in place of one Ta, 0.2 Å from site 1, 16 neighbours at 3.09–3.82 Å and the next at 4.66", "energy_from_the_grain_eV": -0.951, "k_mesh": [3, 5, 2], "energy_eV": -831627.6856456248, "stress_GPa": [[-0.7752, 0.0057, -0.1995], [0.0057, -0.2707, 0.3584], [-0.1995, 0.3584, -0.9757]], "total_site_moment_bohr_magnetons": 0.0, "start_made_by": "relaxation in the learned potential PET-OMat", "start_angstrom": {"symbols": ["Ta", "Ta", "Ta", "Ta", "Ta", "Ta", "Ta", "Ta", "Ta", "Ta", "Ta", "Ta", "Ta", "Ta", "Ta", "Ta", "Ta", "Ta", "Ta", "Ta", "Ta", "Ta", "Ta", "Ta", "Ta", "Ta", "Ta", "Ta", "Ta", "Ta", "Ta", "Ta", "Ta", "Ta", "Ta", "Ta", "Ta", "Ta", "Ta", "Ta", "Ta", "Ta", "Ta", "La", "Ta", "Ta", "Ta", "Ta", "Ta", "Ta", "Ta", "Ta", "Ta", "Ta", "Ta", "Ta", "Ta", "Ta", "Ta", "Ta", "Ta", "Ta", "Ta", "Ta", "Ta", "Ta", "Ta", "Ta", "Ta", "Ta", "Ta", "Ta", "Ta", "Ta", "Ta", "Ta", "Ta", "Ta", "Ta", "Ta", "Ta", "Ta", "Ta", "Ta"], "cell": [[9.9156, 0.0, 0.0], [0.0, 7.390652, 0.0], [-0.110173, -1.354953, 21.16825]], "positions": [[2.127852, 5.699123, 16.504179], [0.681577, 3.441538, 17.255431], [2.337673, 1.217432, 17.816704], [0.683392, -0.957811, 18.651803], [2.340611, 4.1754, 19.39948], [0.686393, 1.95081, 20.109492], [2.346484, -0.244491, 20.819997], [0.79569, 6.248623, 0.450157], [2.449625, 4.060778, 1.164032], [0.790731, 1.827721, 1.865119], [2.440212, 6.962048, 2.64667], [0.79247, 4.803733, 3.479307], [2.437077, 2.540319, 4.001241], [0.763016, 0.269224, 4.736552], [2.353008, 2.8871, 15.153641], [0.660977, 0.552883, 15.171429], [2.315044, 5.660336, 13.765068], [0.771334, 3.430336, 13.060656], [2.414405, 1.193244, 12.498802], [0.787988, 6.373746, 11.639677], [2.457092, 4.137116, 10.911659], [0.80294, 1.889988, 10.224532], [2.462384, -0.353851, 9.470277], [0.805124, 4.842225, 8.595594], [2.464183, 2.574513, 8.088147], [0.832916, 0.295471, 7.351106], [2.449182, 5.530723, 6.029489], [0.797205, 3.215697, 6.042456], [5.810828, 5.692263, 16.542995], [4.000744, 3.522058, 17.236888], [5.675499, 1.221166, 17.823687], [3.984654, -0.968055, 18.601183], [5.642331, 4.177795, 19.397741], [3.993577, 1.946083, 20.089853], [5.634917, -0.244065, 20.819982], [4.097727, 6.255208, 0.442827], [5.745536, 4.061096, 1.163745], [4.093944, 1.828798, 1.864661], [5.74248, 6.962348, 2.64717], [4.096191, 4.803071, 3.478372], [5.741969, 2.540553, 4.00233], [4.068451, 0.268599, 4.739003], [5.747478, 2.89363, 15.169691], [4.050581, 0.367217, 15.147191], [5.962778, 5.680509, 13.799894], [4.100894, 3.4899, 13.076179], [5.77289, 1.190444, 12.506723], [4.115091, 6.367215, 11.697039], [5.760438, 4.13505, 10.909504], [4.106464, 1.884559, 10.244711], [5.755876, -0.353933, 9.469919], [4.106724, 4.845626, 8.603669], [5.761748, 2.573482, 8.088214], [4.130864, 0.29397, 7.356992], [5.751384, 5.530373, 6.029596], [4.099733, 3.212227, 6.044752], [8.930916, 5.758375, 16.49077], [7.330472, 3.451394, 17.255544], [8.963858, 1.20231, 17.773712], [7.313563, -0.958976, 18.656102], [8.949545, 4.172518, 19.419233], [7.298982, 1.951806, 20.112143], [8.948262, -0.247127, 20.831695], [7.400376, 6.248247, 0.451885], [9.055883, 4.05819, 1.17084], [7.395673, 1.827737, 1.865515], [9.049385, 6.961887, 2.65089], [7.399785, 4.803834, 3.479053], [9.047286, 2.541749, 4.000967], [7.373314, 0.269466, 4.73693], [9.008007, 2.930107, 15.161404], [7.435074, 0.555243, 15.126606], [9.092849, 5.742886, 13.813383], [7.419946, 3.423356, 13.061097], [9.050182, 1.178338, 12.547372], [7.420143, 6.376104, 11.642403], [9.066017, 4.134161, 10.889668], [7.414179, 1.889364, 10.226002], [9.067366, -0.357076, 9.452552], [7.406996, 4.842437, 8.596329], [9.070454, 2.570489, 8.079774], [7.430117, 0.294655, 7.351322], [9.058096, 5.53519, 6.035378], [7.404264, 3.215385, 6.042608]]}, "relaxed_by_dft_angstrom": {"symbols": ["Ta", "Ta", "Ta", "Ta", "Ta", "Ta", "Ta", "Ta", "Ta", "Ta", "Ta", "Ta", "Ta", "Ta", "Ta", "Ta", "Ta", "Ta", "Ta", "Ta", "Ta", "Ta", "Ta", "Ta", "Ta", "Ta", "Ta", "Ta", "Ta", "Ta", "Ta", "Ta", "Ta", "Ta", "Ta", "Ta", "Ta", "Ta", "Ta", "Ta", "Ta", "Ta", "Ta", "La", "Ta", "Ta", "Ta", "Ta", "Ta", "Ta", "Ta", "Ta", "Ta", "Ta", "Ta", "Ta", "Ta", "Ta", "Ta", "Ta", "Ta", "Ta", "Ta", "Ta", "Ta", "Ta", "Ta", "Ta", "Ta", "Ta", "Ta", "Ta", "Ta", "Ta", "Ta", "Ta", "Ta", "Ta", "Ta", "Ta", "Ta", "Ta", "Ta", "Ta"], "cell": [[9.9156, 0.0, 0.0], [0.0, 7.390652, 0.0], [-0.110173, -1.354953, 21.16825]], "positions": [[2.102588, 5.697145, 16.525054], [0.702492, 3.407594, 17.310729], [2.381245, 1.212933, 17.797071], [0.700256, -0.970822, 18.663959], [2.379912, 4.172151, 19.407407], [0.71752, 1.938904, 20.110898], [2.367745, -0.25205, 20.823414], [0.820416, 6.239078, 0.455564], [2.477128, 4.057204, 1.16333], [0.814995, 1.82632, 1.855704], [2.461859, 6.963985, 2.641391], [0.807527, 4.803675, 3.483236], [2.45868, 2.541453, 3.993933], [0.812719, 0.269437, 4.736593], [2.311726, 2.950318, 15.165874], [0.662058, 0.613649, 15.184949], [2.166377, 5.698391, 13.7532], [0.74464, 3.410035, 13.015887], [2.422434, 1.197376, 12.52446], [0.750715, 6.365996, 11.609638], [2.439448, 4.134682, 10.907027], [0.773754, 1.880792, 10.230564], [2.43384, -0.354647, 9.464232], [0.784178, 4.842944, 8.588116], [2.439486, 2.577153, 8.094869], [0.780523, 0.301001, 7.349644], [2.447885, 5.513443, 6.035841], [0.799503, 3.189703, 6.042061], [5.93573, 5.702371, 16.534354], [4.026967, 3.550006, 17.22767], [5.665303, 1.214231, 17.798674], [4.016063, -0.979657, 18.606388], [5.653244, 4.171571, 19.406275], [4.016257, 1.936723, 20.082063], [5.660819, -0.253033, 20.823119], [4.121216, 6.251463, 0.437577], [5.763887, 4.056836, 1.162717], [4.118855, 1.827591, 1.86118], [5.768195, 6.963819, 2.641138], [4.112293, 4.802732, 3.482602], [5.763979, 2.541733, 3.993125], [4.113556, 0.266485, 4.736842], [5.780302, 2.955815, 15.159116], [4.045121, 0.340277, 15.163485], [5.978398, 5.70215, 13.76228], [4.064717, 3.526932, 13.092902], [5.714276, 1.198211, 12.527692], [4.076368, 6.36679, 11.686079], [5.71165, 4.135575, 10.906008], [4.076341, 1.88024, 10.253859], [5.726729, -0.353612, 9.463317], [4.082999, 4.844231, 8.606815], [5.72986, 2.57734, 8.094783], [4.082041, 0.297593, 7.351407], [5.747294, 5.515444, 6.037343], [4.098614, 3.181741, 6.039398], [8.974721, 5.73969, 16.496101], [7.346981, 3.406027, 17.309573], [8.98494, 1.195052, 17.782055], [7.341996, -0.970276, 18.664387], [8.976178, 4.162496, 19.442005], [7.31418, 1.939037, 20.110474], [8.97177, -0.260952, 20.83494], [7.422458, 6.238445, 0.455257], [9.078263, 4.049816, 1.172951], [7.422491, 1.825905, 1.855408], [9.072781, 6.958197, 2.648425], [7.417295, 4.803691, 3.482557], [9.069097, 2.543894, 3.999355], [7.413615, 0.269886, 4.736199], [9.004943, 3.026809, 15.161614], [7.425089, 0.618144, 15.198722], [9.033936, 5.748213, 13.790225], [7.390006, 3.41382, 13.016556], [9.021321, 1.18137, 12.549859], [7.394017, 6.366703, 11.610126], [9.031496, 4.12067, 10.870387], [7.379629, 1.881477, 10.230556], [9.037956, -0.358485, 9.444569], [7.381622, 4.843983, 8.588248], [9.042223, 2.571457, 8.082037], [7.386172, 0.30189, 7.348783], [9.055831, 5.516053, 6.022795], [7.395637, 3.190754, 6.041367]]}}], "run_times": ["r²SCAN equation of state in the DFT code (1 atoms): 13 s on 16 vCPUs (Intel Xeon).", "vibrations with the learned potential PET-OMat (128 atoms): 99 s on 16 vCPUs (AMD EPYC).", "search for sites, and vibrations, with the learned potential PET-OMat, 4 runs (80 to 128 atoms): 123 to 189 s each on 16 vCPUs (AMD EPYC).", "r²SCAN relaxation, 11 runs (80 to 128 atoms): 41 to 789 s each on 16 vCPUs (AMD EPYC, Intel Xeon).", "search for the boundary's structure with the learned potential PET-OMat, 3 runs (80 to 108 atoms): 35 to 61 s each on 16 vCPUs (AMD EPYC)."]}